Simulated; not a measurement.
{"material": "V in Cu at 450 K", "family": "solutes at the grain boundaries of a chip's metals", "design": {"metal": "Cu", "solute": "V", "kelvin": 450}, "subject": "A solute's segregation to high-angle grain boundaries of a metal", "method": "The DFT code: r²SCAN with PAW at 420 eV and Gaussian smearing of 0.2 eV, extrapolated to none, with spin where the host is Ni, and a starting spin on solutes that may keep one. One solute lies in a cube of 108 atoms, or at one of three high-angle boundaries in a periodic bicrystal of 88 to 100. The learned potential PET-OMat (or PET-MAD, for O and F in Ni) picks up to four sites at each, and DFT relaxes them. The boundaries' widths, the harmonic vibrations and the thermal expansion come from such a potential. White and Coghlan's isotherm combines the sites. Each energy is corrected, from DFT's stress, for the strain that the cell would release if the grain could swell or the boundary widen. The boundary's stiffness is the potential's.", "check_against_measurements": {"summary": "Fourteen pairs, eleven in Cu or Ni and one each in Al, Pt and Nb, were compared with tracer diffusion, Auger spectra, microanalysis and boundary energies (among them Divinski and co-workers' on Ag, Bi, Ge and Ni in Cu), whose methods can differ by 0.3 eV, and by 0.9 for Fe in Cu. The change between two solutes, which was tested only in Cu and Ni, was 0.28 eV off, against 0.46 for predicting no change (in Cu alone, 0.27 against 0.34), with 17 of 18 large changes in the right direction, and our values were on average 0.2 eV too strong, and up to 0.5, or 0.7 for Co in Nb, a metal that isn't offered because one of our boundaries in it is unsound. The measured values were about 0.6 of ours, so the error grows with the strength, and none stronger than −1.1 eV was checked outside Fe. In Fe, which isn't offered, ten pairs did worse than predicting no change (0.55 against 0.35). Six more pairs, whose measurements are probably only bounds, came out 0.2 to 0.7 eV stronger than those, and nothing checks a solute in Ag, the deepest site or the added volume. The clean boundaries' energies, which the reports print, failed a check against hot metals (0.92 J/m² in Cu, against 0.63).", "properties": {"free energy of segregation to the boundaries": {"bar": "missed, with an error in a change of 0.28 eV on the fourteen pairs that we picked after seeing the measurements and before calculating, which is just at the bar and beats the 0.46 of predicting no change, and of 0.47 eV, with 12 of 18 large changes in the right direction, under the rules as first written, where predicting no change gives 0.39", "least_change_taken_as_resolved": "0.55 eV"}}, "failed": {"a clean boundary's energy": "an error in a change of 0.60 in the logarithm, against a bar of 0.30 and 0.50 for predicting no change"}}, "limits": "Three ordered boundaries stand for a polycrystal's. The sites fill independently, so solutes neither attract nor repel one another, beyond their own images 7 to 10 Å away. Whether the solute would dissolve or precipitate isn't tested. A site is set aside if the boundary rebuilds around it and stays so without the solute. In the small cell one grain can slide about 1 Å towards a solute. Such sites are kept, and their number is rough. A solute with no preference comes out near −0.05 eV, since the sites that are counted can make several monolayers. A solute with spin starts from one state in each cell, and no lower one is sought. In test cells of non-magnetic metals, of which only Cu's had a grain boundary, other starts lowered none by more than 0.13 eV, except Co in Au (0.7 eV).", "values": [{"property": "volume that one dissolved atom adds", "value": 3.911, "unit": "Å³"}, {"property": "free energy of segregation to the boundaries", "value": -0.337, "unit": "eV"}, {"property": "segregation energy at the deepest site that was calculated", "value": -0.405, "unit": "eV"}], "free_energy_of_segregation_eV_by_kelvin": {"400": -0.341, "500": -0.334, "600": -0.33, "700": -0.327, "800": -0.325, "900": -0.326}, "report": "Cu is fcc here, with a = 3.577 Å and a bulk modulus of 163 GPa.\nIn the grain, V (in place of one Cu, 12 neighbours at 2.56 Å and the next at 3.57, +1.9 µB) changes the volume by +3.91 Å³, or +34% of one Cu atom's. The learned potential PET-OMat relaxed that cell, and r²SCAN relaxed it further.\nThe energy to move one V from the grain to each site, without vibrations, so that a negative one attracts it. The learned potential PET-OMat picked and first relaxed these sites, and r²SCAN in the DFT code relaxed them further wherever its forces asked for that. A site's number names a place in that clean boundary, and is the same for every solute in this metal. Its count can take in other sites that are nearly alike.\n  Σ5(210) tilt, clean 1.04 J/m² at 0 K:\n    -0.41 eV, counted as 7.0 sites/nm² (in place of one Cu, 0.0 Å from site 3, 12 neighbours at 2.63–2.76 Å and the next at 3.46, +2.2 µB)\n    -0.37 eV, counted as 7.0 sites/nm² (in place of one Cu, 0.4 Å from site 2, 15 neighbours at 2.51–3.24 Å and the next at 3.59, +2.1 µB)\n    -0.36 eV, counted as 7.0 sites/nm² (in place of one Cu, 0.3 Å from site 2, 11 neighbours at 2.51–2.81 Å and the next at 3.11, +2.1 µB)\n  Σ9(221) tilt, clean 0.86 J/m² at 0 K:\n    -0.16 eV, counted as 10.4 sites/nm² (in place of one Cu, 0.3 Å from site 3, with like sites only 2.53 Å apart, 11 neighbours at 2.39–2.79 Å and the next at 3.22, +2.0 µB)\n    -0.07 eV, counted as 10.4 sites/nm² (in place of one Cu, 0.0 Å from site 11, with like sites only 2.51 Å apart, 12 neighbours at 2.55–2.61 Å and the next at 3.48, +2.0 µB)\n    -0.05 eV, counted as 10.4 sites/nm² (in place of one Cu, 0.1 Å from site 6, with like sites only 2.53 Å apart, 12 neighbours at 2.53–2.87 Å and the next at 3.26, +2.1 µB)\n  Σ5(100) twist, clean 0.87 J/m² at 0 K:\n    -0.31 eV, counted as 6.3 sites/nm² (in place of one Cu, 0.0 Å from site 2, 12 neighbours at 2.65–2.67 Å and the next at 3.48, +2.2 µB)\n    -0.13 eV, counted as 25.0 sites/nm² (in place of one Cu, 0.0 Å from site 3, with like sites only 2.49 Å apart, 12 neighbours at 2.51–2.65 Å and the next at 3.49, +1.9 µB)\n    -0.08 eV, counted as 6.3 sites/nm² (in place of one Cu, 0.0 Å from site 4, 12 neighbours at 2.55–2.58 Å and the next at 3.49, +1.9 µB)\nTo the three boundaries together, at 450 K and a quarter of a monolayer, the free energy of segregation is -0.34 eV. It would be -0.32 without the vibrations and thermal expansion, which are the learned potential's, on the structures that it relaxed.", "cells": [{"cell": "clean grain", "dft_version": "0.2.0", "k_mesh": [6, 6, 6], "energy_eV": -716173.368090774, "stress_GPa": [[-0.0239, 0.0, -0.0], [0.0, -0.0239, -0.0], [-0.0, -0.0, -0.0239]], "total_site_moment_bohr_magnetons": 0.0, "start_made_by": "the ideal lattice", "start_angstrom": {"symbols": ["Cu", "Cu", "Cu", "Cu", "Cu", "Cu", "Cu", "Cu", "Cu", "Cu", "Cu", "Cu", "Cu", "Cu", "Cu", "Cu", "Cu", "Cu", "Cu", "Cu", "Cu", "Cu", "Cu", "Cu", "Cu", "Cu", "Cu", "Cu", "Cu", "Cu", "Cu", "Cu", "Cu", "Cu", "Cu", "Cu", "Cu", "Cu", "Cu", "Cu", "Cu", "Cu", "Cu", "Cu", "Cu", "Cu", "Cu", "Cu", "Cu", "Cu", "Cu", "Cu", "Cu", "Cu", "Cu", "Cu", "Cu", "Cu", "Cu", "Cu", "Cu", "Cu", "Cu", "Cu", "Cu", "Cu", "Cu", "Cu", "Cu", "Cu", "Cu", "Cu", "Cu", "Cu", "Cu", "Cu", "Cu", "Cu", "Cu", "Cu", "Cu", "Cu", "Cu", "Cu", "Cu", "Cu", "Cu", "Cu", "Cu", "Cu", "Cu", "Cu", "Cu", "Cu", "Cu", "Cu", "Cu", "Cu", "Cu", "Cu", "Cu", "Cu", "Cu", "Cu", "Cu", "Cu", "Cu", "Cu"], "cell": [[10.7304, 0.0, 0.0], [0.0, 10.7304, 0.0], [0.0, 0.0, 10.7304]], "positions": [[0.0, 0.0, 0.0], [0.0, 1.7884, 1.7884], [1.7884, 0.0, 1.7884], [1.7884, 1.7884, 0.0], [0.0, 0.0, 3.5768], [0.0, 1.7884, 5.3652], [1.7884, 0.0, 5.3652], [1.7884, 1.7884, 3.5768], [0.0, 0.0, 7.1536], [0.0, 1.7884, 8.942], [1.7884, 0.0, 8.942], [1.7884, 1.7884, 7.1536], [0.0, 3.5768, 0.0], [0.0, 5.3652, 1.7884], [1.7884, 3.5768, 1.7884], [1.7884, 5.3652, 0.0], [0.0, 3.5768, 3.5768], [0.0, 5.3652, 5.3652], [1.7884, 3.5768, 5.3652], [1.7884, 5.3652, 3.5768], [0.0, 3.5768, 7.1536], [0.0, 5.3652, 8.942], [1.7884, 3.5768, 8.942], [1.7884, 5.3652, 7.1536], [0.0, 7.1536, 0.0], [0.0, 8.942, 1.7884], [1.7884, 7.1536, 1.7884], [1.7884, 8.942, 0.0], [0.0, 7.1536, 3.5768], [0.0, 8.942, 5.3652], [1.7884, 7.1536, 5.3652], [1.7884, 8.942, 3.5768], [0.0, 7.1536, 7.1536], [0.0, 8.942, 8.942], [1.7884, 7.1536, 8.942], [1.7884, 8.942, 7.1536], [3.5768, 0.0, 0.0], [3.5768, 1.7884, 1.7884], [5.3652, 0.0, 1.7884], [5.3652, 1.7884, 0.0], [3.5768, 0.0, 3.5768], [3.5768, 1.7884, 5.3652], [5.3652, 0.0, 5.3652], [5.3652, 1.7884, 3.5768], [3.5768, 0.0, 7.1536], [3.5768, 1.7884, 8.942], [5.3652, 0.0, 8.942], [5.3652, 1.7884, 7.1536], [3.5768, 3.5768, 0.0], [3.5768, 5.3652, 1.7884], [5.3652, 3.5768, 1.7884], [5.3652, 5.3652, 0.0], [3.5768, 3.5768, 3.5768], [3.5768, 5.3652, 5.3652], [5.3652, 3.5768, 5.3652], [5.3652, 5.3652, 3.5768], [3.5768, 3.5768, 7.1536], [3.5768, 5.3652, 8.942], [5.3652, 3.5768, 8.942], [5.3652, 5.3652, 7.1536], [3.5768, 7.1536, 0.0], [3.5768, 8.942, 1.7884], [5.3652, 7.1536, 1.7884], [5.3652, 8.942, 0.0], [3.5768, 7.1536, 3.5768], [3.5768, 8.942, 5.3652], [5.3652, 7.1536, 5.3652], [5.3652, 8.942, 3.5768], [3.5768, 7.1536, 7.1536], [3.5768, 8.942, 8.942], [5.3652, 7.1536, 8.942], [5.3652, 8.942, 7.1536], [7.1536, 0.0, 0.0], [7.1536, 1.7884, 1.7884], [8.942, 0.0, 1.7884], [8.942, 1.7884, 0.0], [7.1536, 0.0, 3.5768], [7.1536, 1.7884, 5.3652], [8.942, 0.0, 5.3652], [8.942, 1.7884, 3.5768], [7.1536, 0.0, 7.1536], [7.1536, 1.7884, 8.942], [8.942, 0.0, 8.942], [8.942, 1.7884, 7.1536], [7.1536, 3.5768, 0.0], [7.1536, 5.3652, 1.7884], [8.942, 3.5768, 1.7884], [8.942, 5.3652, 0.0], [7.1536, 3.5768, 3.5768], [7.1536, 5.3652, 5.3652], [8.942, 3.5768, 5.3652], [8.942, 5.3652, 3.5768], [7.1536, 3.5768, 7.1536], [7.1536, 5.3652, 8.942], [8.942, 3.5768, 8.942], [8.942, 5.3652, 7.1536], [7.1536, 7.1536, 0.0], [7.1536, 8.942, 1.7884], [8.942, 7.1536, 1.7884], [8.942, 8.942, 0.0], [7.1536, 7.1536, 3.5768], [7.1536, 8.942, 5.3652], [8.942, 7.1536, 5.3652], [8.942, 8.942, 3.5768], [7.1536, 7.1536, 7.1536], [7.1536, 8.942, 8.942], [8.942, 7.1536, 8.942], [8.942, 8.942, 7.1536]]}, "relaxed_by_dft_angstrom": {"symbols": ["Cu", "Cu", "Cu", "Cu", "Cu", "Cu", "Cu", "Cu", "Cu", "Cu", "Cu", "Cu", "Cu", "Cu", "Cu", "Cu", "Cu", "Cu", "Cu", "Cu", "Cu", "Cu", "Cu", "Cu", "Cu", "Cu", "Cu", "Cu", "Cu", "Cu", "Cu", "Cu", "Cu", "Cu", "Cu", "Cu", "Cu", "Cu", "Cu", "Cu", "Cu", "Cu", "Cu", "Cu", "Cu", "Cu", "Cu", "Cu", "Cu", "Cu", "Cu", "Cu", "Cu", "Cu", "Cu", "Cu", "Cu", "Cu", "Cu", "Cu", "Cu", "Cu", "Cu", "Cu", "Cu", "Cu", "Cu", "Cu", "Cu", "Cu", "Cu", "Cu", "Cu", "Cu", "Cu", "Cu", "Cu", "Cu", "Cu", "Cu", "Cu", "Cu", "Cu", "Cu", "Cu", "Cu", "Cu", "Cu", "Cu", "Cu", "Cu", "Cu", "Cu", "Cu", "Cu", "Cu", "Cu", "Cu", "Cu", "Cu", "Cu", "Cu", "Cu", "Cu", "Cu", "Cu", "Cu", "Cu"], "cell": [[10.7304, 0.0, 0.0], [0.0, 10.7304, 0.0], [0.0, 0.0, 10.7304]], "positions": [[-0.0, -0.0, -0.0], [-0.0, 1.7884, 1.7884], [1.7884, -0.0, 1.7884], [1.7884, 1.7884, -0.0], [-0.0, -0.0, 3.5768], [-0.0, 1.7884, 5.3652], [1.7884, -0.0, 5.3652], [1.7884, 1.7884, 3.5768], [-0.0, -0.0, 7.1536], [-0.0, 1.7884, 8.942], [1.7884, -0.0, 8.942], [1.7884, 1.7884, 7.1536], [-0.0, 3.5768, -0.0], [-0.0, 5.3652, 1.7884], [1.7884, 3.5768, 1.7884], [1.7884, 5.3652, -0.0], [-0.0, 3.5768, 3.5768], [-0.0, 5.3652, 5.3652], [1.7884, 3.5768, 5.3652], [1.7884, 5.3652, 3.5768], [-0.0, 3.5768, 7.1536], [-0.0, 5.3652, 8.942], [1.7884, 3.5768, 8.942], [1.7884, 5.3652, 7.1536], [-0.0, 7.1536, -0.0], [-0.0, 8.942, 1.7884], [1.7884, 7.1536, 1.7884], [1.7884, 8.942, -0.0], [-0.0, 7.1536, 3.5768], [-0.0, 8.942, 5.3652], [1.7884, 7.1536, 5.3652], [1.7884, 8.942, 3.5768], [-0.0, 7.1536, 7.1536], [-0.0, 8.942, 8.942], [1.7884, 7.1536, 8.942], [1.7884, 8.942, 7.1536], [3.5768, -0.0, -0.0], [3.5768, 1.7884, 1.7884], [5.3652, -0.0, 1.7884], [5.3652, 1.7884, -0.0], [3.5768, -0.0, 3.5768], [3.5768, 1.7884, 5.3652], [5.3652, -0.0, 5.3652], [5.3652, 1.7884, 3.5768], [3.5768, -0.0, 7.1536], [3.5768, 1.7884, 8.942], [5.3652, -0.0, 8.942], [5.3652, 1.7884, 7.1536], [3.5768, 3.5768, -0.0], [3.5768, 5.3652, 1.7884], [5.3652, 3.5768, 1.7884], [5.3652, 5.3652, -0.0], [3.5768, 3.5768, 3.5768], [3.5768, 5.3652, 5.3652], [5.3652, 3.5768, 5.3652], [5.3652, 5.3652, 3.5768], [3.5768, 3.5768, 7.1536], [3.5768, 5.3652, 8.942], [5.3652, 3.5768, 8.942], [5.3652, 5.3652, 7.1536], [3.5768, 7.1536, -0.0], [3.5768, 8.942, 1.7884], [5.3652, 7.1536, 1.7884], [5.3652, 8.942, -0.0], [3.5768, 7.1536, 3.5768], [3.5768, 8.942, 5.3652], [5.3652, 7.1536, 5.3652], [5.3652, 8.942, 3.5768], [3.5768, 7.1536, 7.1536], [3.5768, 8.942, 8.942], [5.3652, 7.1536, 8.942], [5.3652, 8.942, 7.1536], [7.1536, -0.0, -0.0], [7.1536, 1.7884, 1.7884], [8.942, -0.0, 1.7884], [8.942, 1.7884, -0.0], [7.1536, -0.0, 3.5768], [7.1536, 1.7884, 5.3652], [8.942, -0.0, 5.3652], [8.942, 1.7884, 3.5768], [7.1536, -0.0, 7.1536], [7.1536, 1.7884, 8.942], [8.942, -0.0, 8.942], [8.942, 1.7884, 7.1536], [7.1536, 3.5768, -0.0], [7.1536, 5.3652, 1.7884], [8.942, 3.5768, 1.7884], [8.942, 5.3652, -0.0], [7.1536, 3.5768, 3.5768], [7.1536, 5.3652, 5.3652], [8.942, 3.5768, 5.3652], [8.942, 5.3652, 3.5768], [7.1536, 3.5768, 7.1536], [7.1536, 5.3652, 8.942], [8.942, 3.5768, 8.942], [8.942, 5.3652, 7.1536], [7.1536, 7.1536, -0.0], [7.1536, 8.942, 1.7884], [8.942, 7.1536, 1.7884], [8.942, 8.942, -0.0], [7.1536, 7.1536, 3.5768], [7.1536, 8.942, 5.3652], [8.942, 7.1536, 5.3652], [8.942, 8.942, 3.5768], [7.1536, 7.1536, 7.1536], [7.1536, 8.942, 8.942], [8.942, 7.1536, 8.942], [8.942, 8.942, 7.1536]]}}, {"cell": "grain with one V", "site": "in place of one Cu, 12 neighbours at 2.56 Å and the next at 3.57, +1.9 µB", "energy_from_the_grain_eV": 0.0, "dft_version": "0.2.0", "k_mesh": [6, 6, 6], "energy_eV": -712458.4414059037, "stress_GPa": [[-0.5405, -0.0, -0.0], [-0.0, -0.5405, -0.0], [-0.0, -0.0, -0.5405]], "total_site_moment_bohr_magnetons": 2.38, "start_made_by": "relaxation in the learned potential PET-OMat", "start_angstrom": {"symbols": ["V", "Cu", "Cu", "Cu", "Cu", "Cu", "Cu", "Cu", "Cu", "Cu", "Cu", "Cu", "Cu", "Cu", "Cu", "Cu", "Cu", "Cu", "Cu", "Cu", "Cu", "Cu", "Cu", "Cu", "Cu", "Cu", "Cu", "Cu", "Cu", "Cu", "Cu", "Cu", "Cu", "Cu", "Cu", "Cu", "Cu", "Cu", "Cu", "Cu", "Cu", "Cu", "Cu", "Cu", "Cu", "Cu", "Cu", "Cu", "Cu", "Cu", "Cu", "Cu", "Cu", "Cu", "Cu", "Cu", "Cu", "Cu", "Cu", "Cu", "Cu", "Cu", "Cu", "Cu", "Cu", "Cu", "Cu", "Cu", "Cu", "Cu", "Cu", "Cu", "Cu", "Cu", "Cu", "Cu", "Cu", "Cu", "Cu", "Cu", "Cu", "Cu", "Cu", "Cu", "Cu", "Cu", "Cu", "Cu", "Cu", "Cu", "Cu", "Cu", "Cu", "Cu", "Cu", "Cu", "Cu", "Cu", "Cu", "Cu", "Cu", "Cu", "Cu", "Cu", "Cu", "Cu", "Cu", "Cu"], "cell": [[10.7304, 0.0, 0.0], [0.0, 10.7304, 0.0], [0.0, 0.0, 10.7304]], "positions": [[0.001142, 0.002503, 0.005775], [0.001142, 1.803417, 1.806689], [1.802056, 0.002503, 1.806689], [1.802056, 1.803417, 0.005775], [0.001142, 0.002503, 3.580952], [0.001142, 1.790839, 5.370975], [1.789477, 0.002503, 5.370975], [1.793294, 1.794655, 3.587425], [0.001142, 0.002503, 7.160998], [0.001142, 1.803417, 8.935261], [1.802056, 0.002503, 8.935261], [1.793294, 1.794655, 7.154525], [0.001142, 3.57768, 0.005775], [0.001142, 5.367703, 1.794111], [1.793294, 3.584153, 1.797927], [1.789477, 5.367703, 0.005775], [0.001142, 3.58743, 3.590702], [0.001142, 5.367703, 5.370975], [1.791211, 3.581134, 5.370975], [1.791211, 5.367703, 3.584406], [0.001142, 3.58743, 7.151248], [0.001142, 5.367703, 8.947839], [1.793294, 3.584153, 8.944023], [1.791211, 5.367703, 7.157545], [0.001142, 7.157727, 0.005775], [0.001142, 8.931989, 1.806689], [1.793294, 7.151253, 1.797927], [1.802056, 8.931989, 0.005775], [0.001142, 7.147976, 3.590702], [0.001142, 8.944567, 5.370975], [1.791211, 7.154273, 5.370975], [1.793294, 8.940751, 3.587425], [0.001142, 7.147976, 7.151248], [0.001142, 8.931989, 8.935261], [1.793294, 7.151253, 8.944023], [1.793294, 8.940751, 7.154525], [3.576318, 0.002503, 0.005775], [3.582792, 1.794655, 1.797927], [5.366342, 0.002503, 1.794111], [5.366342, 1.790839, 0.005775], [3.586069, 0.002503, 3.590702], [3.579772, 1.792572, 5.370975], [5.366342, 0.002503, 5.370975], [5.366342, 1.792572, 3.584406], [3.586069, 0.002503, 7.151248], [3.582792, 1.794655, 8.944023], [5.366342, 0.002503, 8.947839], [5.366342, 1.792572, 7.157545], [3.586069, 3.58743, 0.005775], [3.579772, 5.367703, 1.795844], [5.366342, 3.581134, 1.795844], [5.366342, 5.367703, 0.005775], [3.580167, 3.581529, 3.584801], [3.579422, 5.367703, 5.370975], [5.366342, 3.580784, 5.370975], [5.366342, 5.367703, 3.584055], [3.580167, 3.581529, 7.157149], [3.579772, 5.367703, 8.946106], [5.366342, 3.581134, 8.946106], [5.366342, 5.367703, 7.157895], [3.586069, 7.147976, 0.005775], [3.582792, 8.940751, 1.797927], [5.366342, 7.154273, 1.795844], [5.366342, 8.944567, 0.005775], [3.580167, 7.153877, 3.584801], [3.579772, 8.942834, 5.370975], [5.366342, 7.154623, 5.370975], [5.366342, 8.942834, 3.584406], [3.580167, 7.153877, 7.157149], [3.582792, 8.940751, 8.944023], [5.366342, 7.154273, 8.946106], [5.366342, 8.942834, 7.157545], [7.156365, 0.002503, 0.005775], [7.149892, 1.794655, 1.797927], [8.930627, 0.002503, 1.806689], [8.930627, 1.803417, 0.005775], [7.146615, 0.002503, 3.590702], [7.152911, 1.792572, 5.370975], [8.943206, 0.002503, 5.370975], [8.93939, 1.794655, 3.587425], [7.146615, 0.002503, 7.151248], [7.149892, 1.794655, 8.944023], [8.930627, 0.002503, 8.935261], [8.93939, 1.794655, 7.154525], [7.146615, 3.58743, 0.005775], [7.152911, 5.367703, 1.795844], [8.93939, 3.584153, 1.797927], [8.943206, 5.367703, 0.005775], [7.152516, 3.581529, 3.584801], [7.153261, 5.367703, 5.370975], [8.941473, 3.581134, 5.370975], [8.941473, 5.367703, 3.584406], [7.152516, 3.581529, 7.157149], [7.152911, 5.367703, 8.946106], [8.93939, 3.584153, 8.944023], [8.941473, 5.367703, 7.157545], [7.146615, 7.147976, 0.005775], [7.149892, 8.940751, 1.797927], [8.93939, 7.151253, 1.797927], [8.930627, 8.931989, 0.005775], [7.152516, 7.153877, 3.584801], [7.152911, 8.942834, 5.370975], [8.941473, 7.154273, 5.370975], [8.93939, 8.940751, 3.587425], [7.152516, 7.153877, 7.157149], [7.149892, 8.940751, 8.944023], [8.93939, 7.151253, 8.944023], [8.93939, 8.940751, 7.154525]]}, "relaxed_by_dft_angstrom": {"symbols": ["V", "Cu", "Cu", "Cu", "Cu", "Cu", "Cu", "Cu", "Cu", "Cu", "Cu", "Cu", "Cu", "Cu", "Cu", "Cu", "Cu", "Cu", "Cu", "Cu", "Cu", "Cu", "Cu", "Cu", "Cu", "Cu", "Cu", "Cu", "Cu", "Cu", "Cu", "Cu", "Cu", "Cu", "Cu", "Cu", "Cu", "Cu", "Cu", "Cu", "Cu", "Cu", "Cu", "Cu", "Cu", "Cu", "Cu", "Cu", "Cu", "Cu", "Cu", "Cu", "Cu", "Cu", "Cu", "Cu", "Cu", "Cu", "Cu", "Cu", "Cu", "Cu", "Cu", "Cu", "Cu", "Cu", "Cu", "Cu", "Cu", "Cu", "Cu", "Cu", "Cu", "Cu", "Cu", "Cu", "Cu", "Cu", "Cu", "Cu", "Cu", "Cu", "Cu", "Cu", "Cu", "Cu", "Cu", "Cu", "Cu", "Cu", "Cu", "Cu", "Cu", "Cu", "Cu", "Cu", "Cu", "Cu", "Cu", "Cu", "Cu", "Cu", "Cu", "Cu", "Cu", "Cu", "Cu", "Cu"], "cell": [[10.7304, 0.0, 0.0], [0.0, 10.7304, 0.0], [0.0, 0.0, 10.7304]], "positions": [[0.001142, 0.002503, 0.005775], [0.001142, 1.814566, 1.817838], [1.813205, 0.002503, 1.817838], [1.813205, 1.814566, 0.005775], [0.001142, 0.002503, 3.575823], [0.001142, 1.789527, 5.370975], [1.788166, 0.002503, 5.370975], [1.794207, 1.795568, 3.589058], [0.001142, 0.002503, 7.166127], [0.001142, 1.814566, 8.924112], [1.813205, 0.002503, 8.924112], [1.794207, 1.795568, 7.152892], [0.001142, 3.572552, 0.005775], [0.001142, 5.367703, 1.792799], [1.794207, 3.585786, 1.79884], [1.788166, 5.367703, 0.005775], [0.001142, 3.590031, 3.593303], [0.001142, 5.367703, 5.370975], [1.791805, 3.581475, 5.370975], [1.791805, 5.367703, 3.584747], [0.001142, 3.590031, 7.148647], [0.001142, 5.367703, 8.949151], [1.794207, 3.585786, 8.94311], [1.791805, 5.367703, 7.157203], [0.001142, 7.162855, 0.005775], [0.001142, 8.92084, 1.817838], [1.794207, 7.14962, 1.79884], [1.813205, 8.92084, 0.005775], [0.001142, 7.145375, 3.593303], [0.001142, 8.945879, 5.370975], [1.791805, 7.153931, 5.370975], [1.794207, 8.939838, 3.589058], [0.001142, 7.145375, 7.148647], [0.001142, 8.92084, 8.924112], [1.794207, 7.14962, 8.94311], [1.794207, 8.939838, 7.152892], [3.57119, 0.002503, 0.005775], [3.584425, 1.795568, 1.79884], [5.366342, 0.002503, 1.792799], [5.366342, 1.789527, 0.005775], [3.58867, 0.002503, 3.593303], [3.580114, 1.793167, 5.370975], [5.366342, 0.002503, 5.370975], [5.366342, 1.793167, 3.584747], [3.58867, 0.002503, 7.148647], [3.584425, 1.795568, 8.94311], [5.366342, 0.002503, 8.949151], [5.366342, 1.793167, 7.157203], [3.58867, 3.590031, 0.005775], [3.580114, 5.367703, 1.796439], [5.366342, 3.581475, 1.796439], [5.366342, 5.367703, 0.005775], [3.58019, 3.581551, 3.584823], [3.579692, 5.367703, 5.370975], [5.366342, 3.581054, 5.370975], [5.366342, 5.367703, 3.584326], [3.58019, 3.581551, 7.157127], [3.580114, 5.367703, 8.945512], [5.366342, 3.581475, 8.945512], [5.366342, 5.367703, 7.157624], [3.58867, 7.145375, 0.005775], [3.584425, 8.939838, 1.79884], [5.366342, 7.153931, 1.796439], [5.366342, 8.945879, 0.005775], [3.58019, 7.153855, 3.584823], [3.580114, 8.94224, 5.370975], [5.366342, 7.154352, 5.370975], [5.366342, 8.94224, 3.584747], [3.58019, 7.153855, 7.157127], [3.584425, 8.939838, 8.94311], [5.366342, 7.153931, 8.945512], [5.366342, 8.94224, 7.157203], [7.161493, 0.002503, 0.005775], [7.148259, 1.795568, 1.79884], [8.919479, 0.002503, 1.817838], [8.919479, 1.814566, 0.005775], [7.144014, 0.002503, 3.593303], [7.15257, 1.793167, 5.370975], [8.944518, 0.002503, 5.370975], [8.938477, 1.795568, 3.589058], [7.144014, 0.002503, 7.148647], [7.148259, 1.795568, 8.94311], [8.919479, 0.002503, 8.924112], [8.938477, 1.795568, 7.152892], [7.144014, 3.590031, 0.005775], [7.15257, 5.367703, 1.796439], [8.938477, 3.585786, 1.79884], [8.944518, 5.367703, 0.005775], [7.152494, 3.581551, 3.584823], [7.152991, 5.367703, 5.370975], [8.940878, 3.581475, 5.370975], [8.940878, 5.367703, 3.584747], [7.152494, 3.581551, 7.157127], [7.15257, 5.367703, 8.945512], [8.938477, 3.585786, 8.94311], [8.940878, 5.367703, 7.157203], [7.144014, 7.145375, 0.005775], [7.148259, 8.939838, 1.79884], [8.938477, 7.14962, 1.79884], [8.919479, 8.92084, 0.005775], [7.152494, 7.153855, 3.584823], [7.15257, 8.94224, 5.370975], [8.940878, 7.153931, 5.370975], [8.938477, 8.939838, 3.589058], [7.152494, 7.153855, 7.157127], [7.148259, 8.939838, 8.94311], [8.938477, 7.14962, 8.94311], [8.938477, 8.939838, 7.152892]]}}, {"cell": "clean Σ5(210) tilt boundary", "dft_version": "0.2.0", "k_mesh": [5, 4, 2], "energy_eV": -583541.2245810655, "stress_GPa": [[1.6863, 0.0022, -0.0422], [0.0022, 2.2322, -0.0148], [-0.0422, -0.0148, 0.4077]], "total_site_moment_bohr_magnetons": 0.0, "start_made_by": "relaxation in the learned potential PET-OMat", "start_angstrom": {"symbols": ["Cu", "Cu", "Cu", "Cu", "Cu", "Cu", "Cu", "Cu", "Cu", "Cu", "Cu", "Cu", "Cu", "Cu", "Cu", "Cu", "Cu", "Cu", "Cu", "Cu", "Cu", "Cu", "Cu", "Cu", "Cu", "Cu", "Cu", "Cu", "Cu", "Cu", "Cu", "Cu", "Cu", "Cu", "Cu", "Cu", "Cu", "Cu", "Cu", "Cu", "Cu", "Cu", "Cu", "Cu", "Cu", "Cu", "Cu", "Cu", "Cu", "Cu", "Cu", "Cu", "Cu", "Cu", "Cu", "Cu", "Cu", "Cu", "Cu", "Cu", "Cu", "Cu", "Cu", "Cu", "Cu", "Cu", "Cu", "Cu", "Cu", "Cu", "Cu", "Cu", "Cu", "Cu", "Cu", "Cu", "Cu", "Cu", "Cu", "Cu", "Cu", "Cu", "Cu", "Cu", "Cu", "Cu", "Cu", "Cu"], "cell": [[7.1536, 0.0, 0.0], [0.0, 7.997968, -0.0], [1.758593, 0.866447, 18.300013]], "positions": [[3.562939, 0.94351, 14.136372], [5.345896, 2.512504, 15.267033], [3.558247, 4.099285, 15.811182], [3.557075, 1.659672, 16.693875], [5.344671, 3.305756, 17.542357], [7.162472, 0.019972, 0.011272], [1.796867, 1.599619, 0.7802], [3.584463, 3.245703, 1.628682], [3.583291, 0.806091, 2.511375], [1.795642, 2.392871, 3.055524], [1.790199, 7.960849, 4.186185], [5.35631, 2.478692, 12.999108], [3.5673, 4.066663, 12.468196], [3.568505, 1.630725, 11.571535], [5.35801, 3.269943, 10.727348], [1.781552, 0.850951, 9.980081], [3.570769, 2.452688, 9.161279], [5.359986, 4.054424, 8.342476], [1.783528, 1.635432, 7.595209], [3.573033, 3.27465, 6.751022], [3.574239, 0.838712, 5.854361], [1.785228, 2.426683, 5.32345], [5.351339, 4.942494, 14.136372], [7.134296, 6.511488, 15.267033], [5.346647, 8.098268, 15.811182], [5.345475, 5.658656, 16.693875], [7.133071, 7.30474, 17.542357], [1.797272, 4.018956, 0.011272], [3.585267, 5.598603, 0.7802], [5.372863, 7.244687, 1.628682], [5.371691, 4.805074, 2.511375], [3.584042, 6.391855, 3.055524], [3.578599, 3.961865, 4.186185], [7.14471, 6.477676, 12.999108], [5.3557, 8.065647, 12.468196], [5.356905, 5.629709, 11.571535], [7.14641, 7.268927, 10.727348], [3.569952, 4.849935, 9.980081], [5.359169, 6.451671, 9.161279], [7.148386, 8.053408, 8.342476], [3.571928, 5.634416, 7.595209], [5.361433, 7.273634, 6.751022], [5.362639, 4.837696, 5.854361], [3.573628, 6.425667, 5.32345], [7.139739, 0.94351, 14.136372], [1.769096, 2.512504, 15.267033], [7.135047, 4.099285, 15.811182], [7.133875, 1.659672, 16.693875], [1.767871, 3.305756, 17.542357], [3.585672, 0.019972, 0.011272], [5.373667, 1.599619, 0.7802], [7.161263, 3.245703, 1.628682], [7.160091, 0.806091, 2.511375], [5.372442, 2.392871, 3.055524], [5.366999, 7.960849, 4.186185], [1.77951, 2.478692, 12.999108], [7.1441, 4.066663, 12.468196], [7.145305, 1.630725, 11.571535], [1.78121, 3.269943, 10.727348], [5.358352, 0.850951, 9.980081], [7.147569, 2.452688, 9.161279], [1.783186, 4.054424, 8.342476], [5.360328, 1.635432, 7.595209], [7.149833, 3.27465, 6.751022], [7.151039, 0.838712, 5.854361], [5.362028, 2.426683, 5.32345], [1.774539, 4.942494, 14.136372], [3.557496, 6.511488, 15.267033], [1.769847, 8.098268, 15.811182], [1.768675, 5.658656, 16.693875], [3.556271, 7.30474, 17.542357], [5.374072, 4.018956, 0.011272], [7.162067, 5.598603, 0.7802], [1.796063, 7.244687, 1.628682], [1.794891, 4.805074, 2.511375], [7.160842, 6.391855, 3.055524], [7.155399, 3.961865, 4.186185], [3.56791, 6.477676, 12.999108], [1.7789, 8.065647, 12.468196], [1.780105, 5.629709, 11.571535], [3.56961, 7.268927, 10.727348], [7.146752, 4.849935, 9.980081], [1.782369, 6.451671, 9.161279], [3.571586, 8.053408, 8.342476], [7.148728, 5.634416, 7.595209], [1.784633, 7.273634, 6.751022], [1.785839, 4.837696, 5.854361], [7.150428, 6.425667, 5.32345]]}, "relaxed_by_dft_angstrom": {"symbols": ["Cu", "Cu", "Cu", "Cu", "Cu", "Cu", "Cu", "Cu", "Cu", "Cu", "Cu", "Cu", "Cu", "Cu", "Cu", "Cu", "Cu", "Cu", "Cu", "Cu", "Cu", "Cu", "Cu", "Cu", "Cu", "Cu", "Cu", "Cu", "Cu", "Cu", "Cu", "Cu", "Cu", "Cu", "Cu", "Cu", "Cu", "Cu", "Cu", "Cu", "Cu", "Cu", "Cu", "Cu", "Cu", "Cu", "Cu", "Cu", "Cu", "Cu", "Cu", "Cu", "Cu", "Cu", "Cu", "Cu", "Cu", "Cu", "Cu", "Cu", "Cu", "Cu", "Cu", "Cu", "Cu", "Cu", "Cu", "Cu", "Cu", "Cu", "Cu", "Cu", "Cu", "Cu", "Cu", "Cu", "Cu", "Cu", "Cu", "Cu", "Cu", "Cu", "Cu", "Cu", "Cu", "Cu", "Cu", "Cu"], "cell": [[7.1536, 0.0, 0.0], [0.0, 7.997968, 0.0], [1.758593, 0.866447, 18.300013]], "positions": [[3.562939, 0.94351, 14.136372], [5.345896, 2.512504, 15.267033], [3.558247, 4.099284, 15.811182], [3.557075, 1.659672, 16.693875], [5.344671, 3.305756, 17.542357], [7.162473, 0.019972, 0.011272], [1.796867, 1.599619, 0.7802], [3.584463, 3.245703, 1.628682], [3.583291, 0.806091, 2.511375], [1.795642, 2.392871, 3.055524], [1.790199, 7.960849, 4.186185], [5.35631, 2.478692, 12.999108], [3.5673, 4.066663, 12.468196], [3.568505, 1.630725, 11.571535], [5.35801, 3.269943, 10.727348], [1.781552, 0.850951, 9.980081], [3.570769, 2.452687, 9.161279], [5.359986, 4.054424, 8.342476], [1.783528, 1.635432, 7.595209], [3.573033, 3.27465, 6.751022], [3.574239, 0.838712, 5.854361], [1.785228, 2.426683, 5.32345], [5.351339, 4.942494, 14.136372], [7.134296, 6.511488, 15.267033], [5.346647, 8.098268, 15.811182], [5.345475, 5.658656, 16.693875], [7.133071, 7.30474, 17.542357], [1.797273, 4.018956, 0.011272], [3.585267, 5.598603, 0.7802], [5.372863, 7.244687, 1.628682], [5.371691, 4.805075, 2.511375], [3.584042, 6.391855, 3.055524], [3.578599, 3.961865, 4.186185], [7.14471, 6.477676, 12.999108], [5.3557, 8.065647, 12.468196], [5.356905, 5.629709, 11.571535], [7.14641, 7.268927, 10.727348], [3.569952, 4.849935, 9.980081], [5.359169, 6.451672, 9.161279], [7.148386, 8.053408, 8.342476], [3.571928, 5.634416, 7.595209], [5.361433, 7.273634, 6.751022], [5.362639, 4.837696, 5.854361], [3.573628, 6.425667, 5.32345], [7.139739, 0.94351, 14.136372], [1.769096, 2.512504, 15.267033], [7.135047, 4.099284, 15.811182], [7.133875, 1.659672, 16.693875], [1.767871, 3.305756, 17.542357], [3.585673, 0.019972, 0.011272], [5.373667, 1.599619, 0.7802], [7.161263, 3.245703, 1.628682], [7.160091, 0.806091, 2.511375], [5.372442, 2.392871, 3.055524], [5.366999, 7.960849, 4.186185], [1.77951, 2.478692, 12.999108], [7.1441, 4.066663, 12.468196], [7.145305, 1.630725, 11.571535], [1.78121, 3.269943, 10.727348], [5.358352, 0.850951, 9.980081], [7.147569, 2.452687, 9.161279], [1.783186, 4.054424, 8.342476], [5.360328, 1.635432, 7.595209], [7.149833, 3.27465, 6.751022], [7.151039, 0.838712, 5.854361], [5.362028, 2.426683, 5.32345], [1.774539, 4.942494, 14.136372], [3.557496, 6.511488, 15.267033], [1.769847, 8.098268, 15.811182], [1.768675, 5.658656, 16.693875], [3.556271, 7.30474, 17.542357], [5.374073, 4.018956, 0.011272], [7.162067, 5.598603, 0.7802], [1.796063, 7.244687, 1.628682], [1.794891, 4.805075, 2.511375], [7.160842, 6.391855, 3.055524], [7.155399, 3.961865, 4.186185], [3.56791, 6.477676, 12.999108], [1.7789, 8.065647, 12.468196], [1.780105, 5.629709, 11.571535], [3.56961, 7.268927, 10.727348], [7.146752, 4.849935, 9.980081], [1.782369, 6.451672, 9.161279], [3.571586, 8.053408, 8.342476], [7.148728, 5.634416, 7.595209], [1.784633, 7.273634, 6.751022], [1.785839, 4.837696, 5.854361], [7.150428, 6.425667, 5.32345]]}}, {"cell": "Σ5(210) tilt boundary with one V", "site": "in place of one Cu, 0.0 Å from site 3, 12 neighbours at 2.63–2.76 Å and the next at 3.46, +2.2 µB", "energy_from_the_grain_eV": -0.405, "dft_version": "0.2.0", "k_mesh": [5, 4, 2], "energy_eV": -579826.6946156446, "stress_GPa": [[1.1927, 0.0, -0.0614], [0.0, 1.8143, 0.0568], [-0.0614, 0.0568, -0.5014]], "total_site_moment_bohr_magnetons": 2.45, "start_made_by": "relaxation in the learned potential PET-OMat", "start_angstrom": {"symbols": ["Cu", "Cu", "Cu", "Cu", "Cu", "Cu", "Cu", "Cu", "Cu", "Cu", "Cu", "Cu", "Cu", "Cu", "Cu", "Cu", "Cu", "Cu", "Cu", "Cu", "Cu", "Cu", "Cu", "Cu", "Cu", "Cu", "Cu", "Cu", "Cu", "Cu", "Cu", "Cu", "Cu", "Cu", "Cu", "Cu", "Cu", "Cu", "Cu", "Cu", "Cu", "Cu", "Cu", "Cu", "Cu", "Cu", "Cu", "Cu", "Cu", "Cu", "Cu", "Cu", "Cu", "Cu", "Cu", "Cu", "Cu", "Cu", "Cu", "Cu", "Cu", "Cu", "Cu", "Cu", "Cu", "Cu", "Cu", "Cu", "Cu", "Cu", "Cu", "Cu", "Cu", "Cu", "Cu", "Cu", "V", "Cu", "Cu", "Cu", "Cu", "Cu", "Cu", "Cu", "Cu", "Cu", "Cu", "Cu"], "cell": [[7.1536, 0.0, 0.0], [0.0, 7.997968, 0.0], [1.758593, 0.866447, 18.300013]], "positions": [[3.56506, 0.944465, 14.141728], [5.346602, 2.504984, 15.269437], [3.557834, 4.093959, 15.799562], [3.55407, 1.659173, 16.694892], [5.344684, 3.303279, 17.533448], [7.162318, 0.024793, 0.021808], [1.793783, 1.601789, 0.778853], [3.583804, 3.243807, 1.599231], [3.582182, 0.795303, 2.485206], [1.823818, 2.397519, 3.055981], [1.806333, 7.970192, 4.191135], [5.356509, 2.483139, 13.00606], [3.567243, 4.071044, 12.478535], [3.568644, 1.632657, 11.584042], [5.358359, 3.274225, 10.742302], [1.779615, 0.854987, 9.99435], [3.570979, 2.453292, 9.18394], [5.360357, 4.057104, 8.368624], [1.781125, 1.638558, 7.611571], [3.573461, 3.272736, 6.794062], [3.57511, 0.82537, 5.892807], [1.818319, 2.427344, 5.338515], [5.352003, 4.944747, 14.138391], [7.133903, 6.510642, 15.270574], [5.345701, 8.094949, 15.816966], [5.345537, 5.656442, 16.689618], [7.138317, 7.309004, 17.541994], [1.797124, 4.017519, -0.006997], [3.58487, 5.609798, 0.764552], [5.378557, 7.250472, 1.630189], [5.353461, 4.809949, 2.477617], [3.58323, 6.399135, 3.055751], [3.577245, 3.98774, 4.191329], [7.144436, 6.481493, 13.004624], [5.355022, 8.068972, 12.478727], [5.356755, 5.635276, 11.579791], [7.146626, 7.274943, 10.737259], [3.570184, 4.855491, 9.99482], [5.362532, 6.460149, 9.173118], [7.148615, 8.060397, 8.346037], [3.572305, 5.648629, 7.620085], [5.36906, 7.280278, 6.759413], [5.343678, 4.84349, 5.898926], [3.573494, 6.432211, 5.33191], [7.138378, 0.941913, 14.14375], [1.768802, 2.504682, 15.265838], [7.135654, 4.094752, 15.799199], [7.136748, 1.658571, 16.694924], [1.76733, 3.304695, 17.532845], [3.585405, 0.023207, 0.007957], [5.375631, 1.600997, 0.778813], [7.160196, 3.246491, 1.621335], [7.159985, 0.829928, 2.545164], [5.342032, 2.395812, 3.055548], [5.351164, 7.96977, 4.191049], [1.779193, 2.482955, 13.003568], [7.144329, 4.071078, 12.474593], [7.145096, 1.631488, 11.587008], [1.780638, 3.274646, 10.741155], [5.360619, 0.854898, 9.994356], [7.147418, 2.454307, 9.183318], [1.783221, 4.057414, 8.368368], [5.363066, 1.638263, 7.611057], [7.150378, 3.2764, 6.769722], [7.151517, 0.862439, 5.83009], [5.330875, 2.428637, 5.338137], [1.774297, 4.945256, 14.139703], [3.557727, 6.509271, 15.270913], [1.770559, 8.095502, 15.810474], [1.768282, 5.657044, 16.691596], [3.550731, 7.30897, 17.542188], [5.37342, 4.017749, -0.006656], [7.16166, 5.598085, 0.776587], [1.789352, 7.2508, 1.629889], [1.812065, 4.810445, 2.476153], [7.160368, 6.389518, 3.056424], [7.1555, 3.928045, 4.194435], [3.567765, 6.481924, 13.004972], [1.779472, 8.069144, 12.479769], [1.780224, 5.63477, 11.580416], [3.569438, 7.274353, 10.736581], [7.146655, 4.855803, 9.991838], [1.77931, 6.459911, 9.173115], [3.571806, 8.060182, 8.357142], [7.14891, 5.638928, 7.609311], [1.777623, 7.281056, 6.759288], [1.805181, 4.842546, 5.899314], [7.151317, 6.419581, 5.329701]]}, "relaxed_by_dft_angstrom": {"symbols": ["Cu", "Cu", "Cu", "Cu", "Cu", "Cu", "Cu", "Cu", "Cu", "Cu", "Cu", "Cu", "Cu", "Cu", "Cu", "Cu", "Cu", "Cu", "Cu", "Cu", "Cu", "Cu", "Cu", "Cu", "Cu", "Cu", "Cu", "Cu", "Cu", "Cu", "Cu", "Cu", "Cu", "Cu", "Cu", "Cu", "Cu", "Cu", "Cu", "Cu", "Cu", "Cu", "Cu", "Cu", "Cu", "Cu", "Cu", "Cu", "Cu", "Cu", "Cu", "Cu", "Cu", "Cu", "Cu", "Cu", "Cu", "Cu", "Cu", "Cu", "Cu", "Cu", "Cu", "Cu", "Cu", "Cu", "Cu", "Cu", "Cu", "Cu", "Cu", "Cu", "Cu", "Cu", "Cu", "Cu", "V", "Cu", "Cu", "Cu", "Cu", "Cu", "Cu", "Cu", "Cu", "Cu", "Cu", "Cu"], "cell": [[7.1536, 0.0, 0.0], [0.0, 7.997968, 0.0], [1.758593, 0.866447, 18.300013]], "positions": [[3.564331, 0.933777, 14.142419], [5.345868, 2.496521, 15.266613], [3.557658, 4.087083, 15.807194], [3.553342, 1.656447, 16.692995], [5.344771, 3.299561, 17.529013], [7.161736, 0.02725, 0.020649], [1.794332, 1.605633, 0.776884], [3.583401, 3.252045, 1.588484], [3.581826, 0.792178, 2.466343], [1.843427, 2.403172, 3.053607], [1.806967, 7.979302, 4.191423], [5.355796, 2.477641, 13.008718], [3.567571, 4.065811, 12.467384], [3.569749, 1.630043, 11.589205], [5.359733, 3.270876, 10.746791], [1.779791, 0.854481, 9.998633], [3.571172, 2.452837, 9.189103], [5.361345, 4.057617, 8.379684], [1.783305, 1.640779, 7.615458], [3.573458, 3.279442, 6.803597], [3.574088, 0.81729, 5.908856], [1.836386, 2.427526, 5.343727], [5.350505, 4.935407, 14.136737], [7.134979, 6.504676, 15.265398], [5.34664, 8.088752, 15.8276], [5.346096, 5.652486, 16.681277], [7.141209, 7.307033, 17.537543], [1.795902, 4.017201, -0.019918], [3.584596, 5.617781, 0.75201], [5.379083, 7.256408, 1.626379], [5.351897, 4.819445, 2.42549], [3.583523, 6.400231, 3.054575], [3.579093, 4.011037, 4.192113], [7.145735, 6.47554, 13.004156], [5.355435, 8.063177, 12.472141], [5.357564, 5.63394, 11.583843], [7.146613, 7.273729, 10.737715], [3.57112, 4.855105, 10.000637], [5.365513, 6.461574, 9.174887], [7.148835, 8.06264, 8.345711], [3.572639, 5.656977, 7.630995], [5.369588, 7.283503, 6.759733], [5.343339, 4.847454, 5.946123], [3.57379, 6.425653, 5.330513], [7.138459, 0.934201, 14.143588], [1.770179, 2.496608, 15.259294], [7.135968, 4.087083, 15.801063], [7.13782, 1.657652, 16.69257], [1.767569, 3.299021, 17.523062], [3.585205, 0.024538, 0.002382], [5.374574, 1.605712, 0.777621], [7.159701, 3.238395, 1.6025], [7.159022, 0.850902, 2.537572], [5.320295, 2.402976, 3.054431], [5.349142, 7.980334, 4.191055], [1.780215, 2.476467, 13.003269], [7.144357, 4.06537, 12.4687], [7.144423, 1.627583, 11.59514], [1.779985, 3.270909, 10.744617], [5.360777, 0.854026, 9.999374], [7.147975, 2.450772, 9.194104], [1.782637, 4.058195, 8.380165], [5.36173, 1.640636, 7.616723], [7.150904, 3.263394, 6.791539], [7.151855, 0.875837, 5.839679], [5.312817, 2.426913, 5.345002], [1.775701, 4.935743, 14.137273], [3.557734, 6.503527, 15.266943], [1.770218, 8.090696, 15.822748], [1.768309, 5.654317, 16.685218], [3.548173, 7.306637, 17.539012], [5.374407, 4.016418, -0.022851], [7.160695, 5.599326, 0.775957], [1.787821, 7.255812, 1.626905], [1.813073, 4.819534, 2.430407], [7.159009, 6.413542, 3.053464], [7.154146, 3.925306, 4.196587], [3.56691, 6.476634, 13.005048], [1.779549, 8.063432, 12.469232], [1.77986, 5.631711, 11.582739], [3.569669, 7.271171, 10.736916], [7.146044, 4.856023, 9.9973], [1.776542, 6.460568, 9.176031], [3.571893, 8.061951, 8.360707], [7.149462, 5.638766, 7.60858], [1.777173, 7.28295, 6.76113], [1.805587, 4.847828, 5.946374], [7.150869, 6.437197, 5.330124]]}}, {"cell": "Σ5(210) tilt boundary with one V", "site": "in place of one Cu, 0.4 Å from site 2, 15 neighbours at 2.51–3.24 Å and the next at 3.59, +2.1 µB", "energy_from_the_grain_eV": -0.371, "dft_version": "0.2.0", "k_mesh": [5, 4, 2], "energy_eV": -579826.6748375118, "stress_GPa": [[1.1425, -0.0024, -0.0675], [-0.0024, 1.4904, -0.4356], [-0.0675, -0.4356, 0.2016]], "total_site_moment_bohr_magnetons": 2.39, "start_made_by": "relaxation in the learned potential PET-OMat", "start_angstrom": {"symbols": ["Cu", "Cu", "Cu", "Cu", "Cu", "Cu", "Cu", "Cu", "Cu", "Cu", "Cu", "Cu", "Cu", "Cu", "Cu", "Cu", "Cu", "Cu", "Cu", "Cu", "Cu", "Cu", "Cu", "Cu", "Cu", "Cu", "Cu", "Cu", "Cu", "Cu", "Cu", "Cu", "Cu", "Cu", "Cu", "Cu", "Cu", "Cu", "Cu", "Cu", "Cu", "Cu", "Cu", "Cu", "Cu", "Cu", "Cu", "Cu", "Cu", "Cu", "Cu", "Cu", "Cu", "Cu", "Cu", "Cu", "Cu", "Cu", "Cu", "Cu", "Cu", "Cu", "Cu", "Cu", "Cu", "Cu", "Cu", "Cu", "Cu", "Cu", "Cu", "Cu", "Cu", "Cu", "Cu", "Cu", "Cu", "Cu", "Cu", "Cu", "Cu", "Cu", "Cu", "Cu", "Cu", "Cu", "V", "Cu"], "cell": [[7.1536, 0.0, 0.0], [0.0, 7.997968, 0.0], [1.758593, 0.866447, 18.300013]], "positions": [[3.56378, 0.939474, 14.140252], [5.345887, 2.423605, 15.278676], [3.558487, 4.010569, 15.802989], [3.556629, 1.563032, 16.70172], [5.341629, 3.205048, 17.54796], [7.16199, -0.089948, 0.017055], [1.796117, 1.484895, 0.788744], [3.576139, 3.126577, 1.626786], [3.575688, 0.679919, 2.497089], [1.794246, 2.251103, 3.075116], [1.789619, 7.866077, 4.198664], [5.356193, 2.553711, 13.012749], [3.566009, 4.142298, 12.461894], [3.568981, 1.713112, 11.581746], [5.358454, 3.357155, 10.736517], [1.781787, 0.947528, 9.990825], [3.567867, 2.556624, 9.17171], [5.360165, 4.159893, 8.349928], [1.783663, 1.746521, 7.60832], [3.570974, 3.381989, 6.746008], [3.565449, 0.955947, 5.86567], [1.784773, 2.524687, 5.329994], [5.351212, 4.937861, 14.142482], [7.134612, 6.42226, 15.287169], [5.347123, 8.00854, 15.802474], [5.342863, 5.565584, 16.707909], [7.132582, 7.205248, 17.560436], [1.796613, 3.916082, 0.024329], [3.577898, 5.493349, 0.802177], [5.37129, 7.128382, 1.656464], [5.370482, 4.690666, 2.465231], [3.581009, 6.253329, 3.106657], [3.630207, 3.879616, 4.160308], [7.145591, 6.550242, 13.020669], [5.355962, 8.139458, 12.462533], [5.357299, 5.707968, 11.586917], [7.151637, 7.353061, 10.746679], [3.568325, 4.94263, 9.982284], [5.359695, 6.546503, 9.191139], [7.160825, 8.157293, 8.366704], [3.570717, 5.737333, 7.591414], [5.362585, 7.412498, 6.82606], [5.360668, 4.910186, 5.836058], [3.671767, 6.590854, 5.351215], [7.138775, 0.941193, 14.139584], [1.769867, 2.423953, 15.277975], [7.135085, 4.009229, 15.803074], [7.134181, 1.561341, 16.700431], [1.770219, 3.205098, 17.547618], [3.585062, -0.089539, 0.016833], [5.373094, 1.486051, 0.780974], [7.167745, 3.126939, 1.626662], [7.165674, 0.680104, 2.49626], [5.37142, 2.283345, 3.049861], [5.367556, 8.017015, 4.178619], [1.7798, 2.553788, 13.011595], [7.145424, 4.142031, 12.462597], [7.145318, 1.713655, 11.581713], [1.781262, 3.360496, 10.731513], [5.35884, 0.941781, 9.991624], [7.151103, 2.556754, 9.171438], [1.784273, 4.168934, 8.308904], [5.361217, 1.749982, 7.625487], [7.152479, 3.382857, 6.745792], [7.159569, 0.953504, 5.865693], [5.36348, 2.480971, 5.332937], [1.774431, 4.938544, 14.1417], [3.558176, 6.424384, 15.283949], [1.769683, 8.008506, 15.801302], [1.771073, 5.565544, 16.707547], [3.555738, 7.206226, 17.556975], [5.373755, 3.913369, 0.007048], [7.167997, 5.493549, 0.802169], [1.795275, 7.118425, 1.649475], [1.79332, 4.673272, 2.564896], [7.160761, 6.25444, 3.105779], [7.102648, 3.882672, 4.161085], [3.567032, 6.550609, 13.018207], [1.778565, 8.142257, 12.467499], [1.779903, 5.710354, 11.581333], [3.564766, 7.353032, 10.745341], [7.149127, 4.942804, 9.982416], [1.782819, 6.545895, 9.170978], [3.560123, 8.157657, 8.365954], [7.150912, 5.737072, 7.592133], [1.785078, 7.378072, 6.752144], [1.788998, 5.012908, 5.638043], [7.055076, 6.585823, 5.350882]]}, "relaxed_by_dft_angstrom": {"symbols": ["Cu", "Cu", "Cu", "Cu", "Cu", "Cu", "Cu", "Cu", "Cu", "Cu", "Cu", "Cu", "Cu", "Cu", "Cu", "Cu", "Cu", "Cu", "Cu", "Cu", "Cu", "Cu", "Cu", "Cu", "Cu", "Cu", "Cu", "Cu", "Cu", "Cu", "Cu", "Cu", "Cu", "Cu", "Cu", "Cu", "Cu", "Cu", "Cu", "Cu", "Cu", "Cu", "Cu", "Cu", "Cu", "Cu", "Cu", "Cu", "Cu", "Cu", "Cu", "Cu", "Cu", "Cu", "Cu", "Cu", "Cu", "Cu", "Cu", "Cu", "Cu", "Cu", "Cu", "Cu", "Cu", "Cu", "Cu", "Cu", "Cu", "Cu", "Cu", "Cu", "Cu", "Cu", "Cu", "Cu", "Cu", "Cu", "Cu", "Cu", "Cu", "Cu", "Cu", "Cu", "Cu", "Cu", "V", "Cu"], "cell": [[7.1536, 0.0, 0.0], [0.0, 7.997968, 0.0], [1.758593, 0.866447, 18.300013]], "positions": [[3.565636, 0.931695, 14.140019], [5.347504, 2.420756, 15.274287], [3.55779, 4.009077, 15.810901], [3.557033, 1.564222, 16.699527], [5.341207, 3.204974, 17.542529], [7.162752, -0.089076, 0.020181], [1.795687, 1.488079, 0.78588], [3.579137, 3.126852, 1.616168], [3.570942, 0.68218, 2.484676], [1.7941, 2.265701, 3.071072], [1.789606, 7.888867, 4.212712], [5.356444, 2.55026, 13.011506], [3.566115, 4.136547, 12.449025], [3.569627, 1.710725, 11.582928], [5.357779, 3.35442, 10.731729], [1.781657, 0.949453, 10.001019], [3.567658, 2.560135, 9.169297], [5.360012, 4.164149, 8.339468], [1.783511, 1.755842, 7.617375], [3.567852, 3.382441, 6.740954], [3.576766, 0.964849, 5.908032], [1.784935, 2.48611, 5.326644], [5.352151, 4.931615, 14.140567], [7.134677, 6.425503, 15.28829], [5.346132, 8.0075, 15.819904], [5.343534, 5.568201, 16.70673], [7.133552, 7.207545, 17.565958], [1.796926, 3.919328, 0.016779], [3.578783, 5.500203, 0.80795], [5.371554, 7.127521, 1.673005], [5.370711, 4.698834, 2.452162], [3.565894, 6.245742, 3.127424], [3.648871, 3.834448, 4.125216], [7.145055, 6.541922, 13.024543], [5.355358, 8.13392, 12.455263], [5.358274, 5.703377, 11.591297], [7.153055, 7.347515, 10.750723], [3.567405, 4.942001, 9.982151], [5.359526, 6.543593, 9.201111], [7.166747, 8.15776, 8.379163], [3.569364, 5.741054, 7.592215], [5.362524, 7.414601, 6.862429], [5.361648, 4.906767, 5.83521], [3.706761, 6.630163, 5.361908], [7.137064, 0.931414, 14.140052], [1.76869, 2.420488, 15.27372], [7.135738, 4.009623, 15.813773], [7.134158, 1.561176, 16.698525], [1.77102, 3.205045, 17.542566], [3.58437, -0.089001, 0.019014], [5.372977, 1.485828, 0.774057], [7.164394, 3.126934, 1.615915], [7.17034, 0.682599, 2.485847], [5.370768, 2.280525, 3.040403], [5.366582, 8.038788, 4.171156], [1.780235, 2.548142, 13.010903], [7.146064, 4.13624, 12.450593], [7.144889, 1.710725, 11.583971], [1.781823, 3.358864, 10.731265], [5.359214, 0.940939, 9.995991], [7.15131, 2.560548, 9.170234], [1.784225, 4.173348, 8.310977], [5.36082, 1.754876, 7.631974], [7.155521, 3.382824, 6.741977], [7.148233, 0.963061, 5.906001], [5.363488, 2.477896, 5.329743], [1.773916, 4.933478, 14.139955], [3.558354, 6.424788, 15.284896], [1.770571, 8.008262, 15.819231], [1.770779, 5.567633, 16.706601], [3.555499, 7.206432, 17.56175], [5.373369, 3.917273, 0.003119], [7.16671, 5.499584, 0.807499], [1.795105, 7.12011, 1.658984], [1.793163, 4.67204, 2.536498], [7.176281, 6.246249, 3.126359], [7.082839, 3.836365, 4.125827], [3.568174, 6.540298, 13.022234], [1.779458, 8.135711, 12.46378], [1.779211, 5.709926, 11.58416], [3.563238, 7.347284, 10.750141], [7.150067, 4.941213, 9.981016], [1.782761, 6.543984, 9.168472], [3.554005, 8.157809, 8.379099], [7.15219, 5.740632, 7.591382], [1.784517, 7.391217, 6.751893], [1.788298, 5.028886, 5.543527], [7.019507, 6.626226, 5.36075]]}}, {"cell": "Σ5(210) tilt boundary with one V", "site": "in place of one Cu, 0.3 Å from site 2, 11 neighbours at 2.51–2.81 Å and the next at 3.11, +2.1 µB", "energy_from_the_grain_eV": -0.359, "dft_version": "0.2.0", "k_mesh": [5, 4, 2], "energy_eV": -579826.6618099896, "stress_GPa": [[1.1557, -0.0032, -0.0687], [-0.0032, 1.6205, 0.4016], [-0.0687, 0.4016, 0.089]], "total_site_moment_bohr_magnetons": 2.33, "start_made_by": "relaxation in the learned potential PET-OMat", "start_angstrom": {"symbols": ["Cu", "Cu", "Cu", "Cu", "Cu", "Cu", "Cu", "Cu", "Cu", "Cu", "Cu", "Cu", "Cu", "Cu", "Cu", "Cu", "Cu", "Cu", "Cu", "Cu", "Cu", "Cu", "Cu", "Cu", "Cu", "Cu", "Cu", "Cu", "Cu", "Cu", "Cu", "Cu", "Cu", "Cu", "Cu", "Cu", "Cu", "Cu", "Cu", "Cu", "Cu", "Cu", "Cu", "Cu", "Cu", "Cu", "Cu", "Cu", "Cu", "Cu", "Cu", "Cu", "V", "Cu", "Cu", "Cu", "Cu", "Cu", "Cu", "Cu", "Cu", "Cu", "Cu", "Cu", "Cu", "Cu", "Cu", "Cu", "Cu", "Cu", "Cu", "Cu", "Cu", "Cu", "Cu", "Cu", "Cu", "Cu", "Cu", "Cu", "Cu", "Cu", "Cu", "Cu", "Cu", "Cu", "Cu", "Cu"], "cell": [[7.1536, 0.0, 0.0], [0.0, 7.997968, 0.0], [1.758593, 0.866447, 18.300013]], "positions": [[3.560261, 0.962595, 14.142667], [5.34558, 2.578428, 15.260131], [3.556085, 4.170242, 15.814997], [3.555415, 1.739436, 16.697994], [5.344183, 3.38892, 17.522927], [7.161768, 0.120086, 0.053514], [1.799407, 1.691224, 0.788467], [3.58399, 3.364035, 1.575913], [3.582937, 0.871405, 2.524244], [1.877816, 2.527785, 3.045903], [1.835798, 7.921495, 4.211719], [5.355695, 2.435759, 12.997214], [3.566913, 4.022774, 12.487386], [3.568233, 1.580542, 11.57413], [5.358404, 3.215079, 10.730705], [1.780254, 0.790765, 9.986771], [3.570846, 2.386946, 9.162964], [5.36104, 3.980702, 8.348162], [1.77868, 1.563109, 7.594382], [3.572997, 3.195325, 6.7442], [3.574353, 0.754461, 5.907502], [1.788546, 2.325994, 5.302313], [5.351965, 4.962093, 14.143375], [7.135065, 6.584991, 15.264492], [5.346375, 8.171656, 15.820398], [5.34527, 5.737304, 16.689752], [7.136104, 7.392606, 17.539906], [1.789104, 4.109518, 0.00114], [3.584898, 5.694832, 0.76333], [5.371184, 7.331823, 1.636766], [5.371442, 4.902213, 2.512009], [3.582897, 6.448072, 3.057972], [3.579276, 4.020386, 4.207353], [7.144838, 6.435375, 13.000477], [5.356202, 8.021774, 12.487577], [5.35661, 5.578837, 11.578715], [7.146378, 7.214897, 10.731527], [3.570354, 4.787081, 9.990492], [5.360957, 6.383781, 9.170195], [7.148435, 7.985127, 8.34204], [3.572158, 5.557039, 7.609133], [5.366183, 7.191183, 6.764426], [5.37258, 4.747287, 5.880306], [3.574592, 6.340117, 5.340456], [7.143188, 0.963664, 14.142743], [1.768919, 2.582337, 15.265092], [7.137093, 4.170256, 15.815704], [7.134852, 1.739205, 16.697738], [1.767782, 3.386423, 17.542985], [3.585416, 0.109217, 0.010651], [5.370294, 1.691284, 0.788548], [7.160875, 3.339408, 1.637981], [7.15938, 0.950614, 2.665477], [5.288284, 2.528203, 3.046548], [5.322851, 7.921265, 4.211557], [1.779436, 2.437161, 12.999193], [7.144466, 4.022488, 12.486945], [7.145521, 1.581246, 11.574816], [1.781072, 3.214957, 10.730735], [5.359987, 0.790636, 9.987287], [7.147881, 2.386645, 9.163712], [1.782804, 3.980595, 8.347838], [5.366045, 1.563763, 7.595111], [7.150246, 3.184477, 6.747812], [7.151671, 0.745861, 5.817605], [5.359025, 2.32625, 5.303208], [1.774417, 4.964419, 14.142271], [3.556349, 6.584463, 15.265217], [1.769749, 8.173494, 15.831541], [1.768326, 5.73895, 16.691865], [3.552612, 7.393041, 17.540384], [5.381571, 4.109181, 0.001056], [7.161794, 5.692621, 0.775601], [1.796316, 7.332408, 1.637488], [1.794137, 4.902152, 2.511532], [7.160025, 6.467777, 3.057527], [7.156305, 3.900468, 4.183722], [3.567037, 6.43646, 13.001321], [1.778393, 8.022777, 12.485687], [1.78022, 5.578842, 11.576911], [3.569785, 7.214008, 10.733308], [7.146692, 4.788426, 9.989308], [1.781126, 6.384087, 9.16998], [3.571916, 7.983632, 8.356884], [7.149203, 5.557457, 7.601323], [1.780268, 7.19066, 6.763974], [1.776646, 4.747598, 5.878966], [7.150144, 6.329708, 5.320525]]}, "relaxed_by_dft_angstrom": {"symbols": ["Cu", "Cu", "Cu", "Cu", "Cu", "Cu", "Cu", "Cu", "Cu", "Cu", "Cu", "Cu", "Cu", "Cu", "Cu", "Cu", "Cu", "Cu", "Cu", "Cu", "Cu", "Cu", "Cu", "Cu", "Cu", "Cu", "Cu", "Cu", "Cu", "Cu", "Cu", "Cu", "Cu", "Cu", "Cu", "Cu", "Cu", "Cu", "Cu", "Cu", "Cu", "Cu", "Cu", "Cu", "Cu", "Cu", "Cu", "Cu", "Cu", "Cu", "Cu", "Cu", "V", "Cu", "Cu", "Cu", "Cu", "Cu", "Cu", "Cu", "Cu", "Cu", "Cu", "Cu", "Cu", "Cu", "Cu", "Cu", "Cu", "Cu", "Cu", "Cu", "Cu", "Cu", "Cu", "Cu", "Cu", "Cu", "Cu", "Cu", "Cu", "Cu", "Cu", "Cu", "Cu", "Cu", "Cu", "Cu"], "cell": [[7.1536, 0.0, 0.0], [0.0, 7.997968, 0.0], [1.758593, 0.866447, 18.300013]], "positions": [[3.563078, 0.955622, 14.145328], [5.346667, 2.567537, 15.257564], [3.555865, 4.163597, 15.821392], [3.554663, 1.73881, 16.698863], [5.344996, 3.385985, 17.515937], [7.161585, 0.123041, 0.044247], [1.79934, 1.694765, 0.789526], [3.583728, 3.369427, 1.547533], [3.581629, 0.869554, 2.508962], [1.913406, 2.562905, 3.041774], [1.860869, 7.889961, 4.239587], [5.354979, 2.43643, 12.998103], [3.565958, 4.020878, 12.473163], [3.567687, 1.580662, 11.576345], [5.358567, 3.213713, 10.729298], [1.780619, 0.792548, 9.988497], [3.570813, 2.388963, 9.160628], [5.361042, 3.980802, 8.344508], [1.779262, 1.568227, 7.592162], [3.572455, 3.195083, 6.732814], [3.574908, 0.760129, 5.921679], [1.777599, 2.31859, 5.2906], [5.35071, 4.953725, 14.141287], [7.133107, 6.580027, 15.261567], [5.346598, 8.166416, 15.839929], [5.346108, 5.734583, 16.687589], [7.137864, 7.392232, 17.540085], [1.783212, 4.109879, -0.008674], [3.584745, 5.699411, 0.757729], [5.37317, 7.329246, 1.63848], [5.362895, 4.911229, 2.481382], [3.583005, 6.450157, 3.062253], [3.579515, 4.039889, 4.216396], [7.145221, 6.434057, 13.000826], [5.355571, 8.020402, 12.479173], [5.356577, 5.57867, 11.579543], [7.146309, 7.214106, 10.732248], [3.570065, 4.786247, 9.990824], [5.362108, 6.384964, 9.171815], [7.149193, 7.987884, 8.344638], [3.572201, 5.558603, 7.61497], [5.365407, 7.192285, 6.76997], [5.376429, 4.748132, 5.890762], [3.575451, 6.335572, 5.348814], [7.139656, 0.955319, 14.14238], [1.76932, 2.576612, 15.265254], [7.138116, 4.164498, 15.819926], [7.136322, 1.73811, 16.697256], [1.767247, 3.38176, 17.550365], [3.585625, 0.111796, 0.014257], [5.369958, 1.694502, 0.78855], [7.160411, 3.358508, 1.641406], [7.160448, 0.963851, 2.728762], [5.252122, 2.560965, 3.042264], [5.296789, 7.893754, 4.237473], [1.779755, 2.436164, 13.00256], [7.145309, 4.020913, 12.474408], [7.145908, 1.581362, 11.576793], [1.78057, 3.212458, 10.729516], [5.359582, 0.791928, 9.989871], [7.147745, 2.386966, 9.16222], [1.782416, 3.98054, 8.34494], [5.365506, 1.568273, 7.594172], [7.151053, 3.183628, 6.741814], [7.151168, 0.743176, 5.834081], [5.369873, 2.320973, 5.293211], [1.775663, 4.960008, 14.139003], [3.559291, 6.577981, 15.263768], [1.77003, 8.168487, 15.834778], [1.768047, 5.738292, 16.68392], [3.551544, 7.392782, 17.540105], [5.387405, 4.109684, -0.008074], [7.161617, 5.706475, 0.770557], [1.794059, 7.328384, 1.637623], [1.802656, 4.912105, 2.483297], [7.159475, 6.435818, 3.064368], [7.154342, 3.909331, 4.17609], [3.566419, 6.435122, 13.002612], [1.779027, 8.021221, 12.476532], [1.780163, 5.578948, 11.575693], [3.569813, 7.212911, 10.732981], [7.146757, 4.787483, 9.988176], [1.779859, 6.385414, 9.170466], [3.571292, 7.986527, 8.3585], [7.149482, 5.560113, 7.601319], [1.781621, 7.191251, 6.768726], [1.772971, 4.747701, 5.888025], [7.150583, 6.336641, 5.321654]]}}, {"cell": "clean Σ9(221) tilt boundary", "dft_version": "0.2.0", "k_mesh": [4, 4, 2], "energy_eV": -636592.3994712739, "stress_GPa": [[0.9708, -0.0, -0.0], [-0.0, -0.3315, -0.0619], [-0.0, -0.0619, -0.0917]], "total_site_moment_bohr_magnetons": 0.0, "start_made_by": "relaxation in the learned potential PET-OMat", "start_angstrom": {"symbols": ["Cu", "Cu", "Cu", "Cu", "Cu", "Cu", "Cu", "Cu", "Cu", "Cu", "Cu", "Cu", "Cu", "Cu", "Cu", "Cu", "Cu", "Cu", "Cu", "Cu", "Cu", "Cu", "Cu", "Cu", "Cu", "Cu", "Cu", "Cu", "Cu", "Cu", "Cu", "Cu", "Cu", "Cu", "Cu", "Cu", "Cu", "Cu", "Cu", "Cu", "Cu", "Cu", "Cu", "Cu", "Cu", "Cu", "Cu", "Cu", "Cu", "Cu", "Cu", "Cu", "Cu", "Cu", "Cu", "Cu", "Cu", "Cu", "Cu", "Cu", "Cu", "Cu", "Cu", "Cu", "Cu", "Cu", "Cu", "Cu", "Cu", "Cu", "Cu", "Cu", "Cu", "Cu", "Cu", "Cu", "Cu", "Cu", "Cu", "Cu", "Cu", "Cu", "Cu", "Cu", "Cu", "Cu", "Cu", "Cu", "Cu", "Cu", "Cu", "Cu", "Cu", "Cu", "Cu", "Cu"], "cell": [[7.587539, -0.0, -0.0], [-0.0, 7.587539, -0.0], [-0.0, 2.402721, 19.598203]], "positions": [[5.68812, 9.375625, 15.15162], [6.95271, 3.921961, 15.783178], [5.68812, 6.052104, 16.300645], [6.95271, 8.132839, 16.919518], [5.68812, 2.650113, 17.546011], [6.95271, 4.77967, 18.116128], [5.68812, 6.873918, 18.711357], [6.95271, 8.972831, 19.317715], [0.629761, 1.107482, 0.306869], [1.894351, 3.206395, 0.913228], [0.629761, 5.300643, 1.508456], [1.894351, 7.430201, 2.078573], [0.629761, 1.947474, 2.705067], [1.894351, 4.02821, 3.323939], [0.629761, 6.158352, 3.841406], [1.894351, 0.704688, 4.472964], [6.95271, 7.332763, 14.467547], [6.95271, 3.095107, 13.490438], [5.68812, 5.159107, 13.942937], [0.629761, 6.926762, 12.363475], [6.95271, 8.973816, 11.868933], [0.629761, 3.618457, 11.425226], [6.95271, 5.651525, 10.679329], [0.629761, 7.741264, 10.023437], [6.95271, 2.33905, 9.601147], [0.629761, 4.428788, 8.945255], [6.95271, 6.461857, 8.199358], [0.629761, 1.106497, 7.755652], [6.95271, 3.153552, 7.26111], [1.894351, 4.921206, 5.681647], [0.629761, 6.985206, 6.134146], [0.629761, 2.74755, 5.157038], [0.629761, 9.375625, 15.15162], [1.894351, 3.921961, 15.783178], [0.629761, 6.052104, 16.300645], [1.894351, 8.132839, 16.919518], [0.629761, 2.650113, 17.546011], [1.894351, 4.77967, 18.116128], [0.629761, 6.873918, 18.711357], [1.894351, 8.972831, 19.317715], [3.15894, 1.107482, 0.306869], [4.42353, 3.206395, 0.913228], [3.15894, 5.300643, 1.508456], [4.42353, 7.430201, 2.078573], [3.15894, 1.947474, 2.705067], [4.42353, 4.02821, 3.323939], [3.15894, 6.158352, 3.841406], [4.42353, 0.704688, 4.472964], [1.894351, 7.332763, 14.467547], [1.894351, 3.095107, 13.490438], [0.629761, 5.159107, 13.942937], [3.15894, 6.926762, 12.363475], [1.894351, 8.973816, 11.868933], [3.15894, 3.618457, 11.425226], [1.894351, 5.651525, 10.679329], [3.15894, 7.741264, 10.023437], [1.894351, 2.33905, 9.601147], [3.15894, 4.428788, 8.945255], [1.894351, 6.461857, 8.199358], [3.15894, 1.106497, 7.755652], [1.894351, 3.153552, 7.26111], [4.42353, 4.921206, 5.681647], [3.15894, 6.985206, 6.134146], [3.15894, 2.74755, 5.157038], [3.15894, 9.375625, 15.15162], [4.42353, 3.921961, 15.783178], [3.15894, 6.052104, 16.300645], [4.42353, 8.132839, 16.919518], [3.15894, 2.650113, 17.546011], [4.42353, 4.77967, 18.116128], [3.15894, 6.873918, 18.711357], [4.42353, 8.972831, 19.317715], [5.68812, 1.107482, 0.306869], [6.95271, 3.206395, 0.913228], [5.68812, 5.300643, 1.508456], [6.95271, 7.430201, 2.078573], [5.68812, 1.947474, 2.705067], [6.95271, 4.02821, 3.323939], [5.68812, 6.158352, 3.841406], [6.95271, 0.704688, 4.472964], [4.42353, 7.332763, 14.467547], [4.42353, 3.095107, 13.490438], [3.15894, 5.159107, 13.942937], [5.68812, 6.926762, 12.363475], [4.42353, 8.973816, 11.868933], [5.68812, 3.618457, 11.425226], [4.42353, 5.651525, 10.679329], [5.68812, 7.741264, 10.023437], [4.42353, 2.33905, 9.601147], [5.68812, 4.428788, 8.945255], [4.42353, 6.461857, 8.199358], [5.68812, 1.106497, 7.755652], [4.42353, 3.153552, 7.26111], [6.95271, 4.921206, 5.681647], [5.68812, 6.985206, 6.134146], [5.68812, 2.74755, 5.157038]]}, "relaxed_by_dft_angstrom": {"symbols": ["Cu", "Cu", "Cu", "Cu", "Cu", "Cu", "Cu", "Cu", "Cu", "Cu", "Cu", "Cu", "Cu", "Cu", "Cu", "Cu", "Cu", "Cu", "Cu", "Cu", "Cu", "Cu", "Cu", "Cu", "Cu", "Cu", "Cu", "Cu", "Cu", "Cu", "Cu", "Cu", "Cu", "Cu", "Cu", "Cu", "Cu", "Cu", "Cu", "Cu", "Cu", "Cu", "Cu", "Cu", "Cu", "Cu", "Cu", "Cu", "Cu", "Cu", "Cu", "Cu", "Cu", "Cu", "Cu", "Cu", "Cu", "Cu", "Cu", "Cu", "Cu", "Cu", "Cu", "Cu", "Cu", "Cu", "Cu", "Cu", "Cu", "Cu", "Cu", "Cu", "Cu", "Cu", "Cu", "Cu", "Cu", "Cu", "Cu", "Cu", "Cu", "Cu", "Cu", "Cu", "Cu", "Cu", "Cu", "Cu", "Cu", "Cu", "Cu", "Cu", "Cu", "Cu", "Cu", "Cu"], "cell": [[7.587539, 0.0, 0.0], [0.0, 7.587539, 0.0], [0.0, 2.402721, 19.598203]], "positions": [[5.68812, 9.375625, 15.15162], [6.95271, 3.921961, 15.783178], [5.68812, 6.052104, 16.300645], [6.95271, 8.132839, 16.919518], [5.68812, 2.650113, 17.546011], [6.95271, 4.77967, 18.116128], [5.68812, 6.873918, 18.711357], [6.95271, 8.972831, 19.317715], [0.629761, 1.107482, 0.306869], [1.894351, 3.206395, 0.913228], [0.629761, 5.300643, 1.508456], [1.894351, 7.430201, 2.078573], [0.629761, 1.947474, 2.705067], [1.894351, 4.02821, 3.323939], [0.629761, 6.158352, 3.841406], [1.894351, 0.704688, 4.472964], [6.95271, 7.332763, 14.467547], [6.95271, 3.095107, 13.490438], [5.68812, 5.159107, 13.942937], [0.629761, 6.926762, 12.363475], [6.95271, 8.973816, 11.868933], [0.629761, 3.618457, 11.425226], [6.95271, 5.651525, 10.679329], [0.629761, 7.741264, 10.023437], [6.95271, 2.33905, 9.601147], [0.629761, 4.428788, 8.945255], [6.95271, 6.461857, 8.199358], [0.629761, 1.106497, 7.755652], [6.95271, 3.153552, 7.26111], [1.894351, 4.921206, 5.681647], [0.629761, 6.985206, 6.134146], [0.629761, 2.74755, 5.157038], [0.629761, 9.375625, 15.15162], [1.894351, 3.921961, 15.783178], [0.629761, 6.052104, 16.300645], [1.894351, 8.132839, 16.919518], [0.629761, 2.650113, 17.546011], [1.894351, 4.77967, 18.116128], [0.629761, 6.873918, 18.711357], [1.894351, 8.972831, 19.317715], [3.15894, 1.107482, 0.306869], [4.42353, 3.206395, 0.913228], [3.15894, 5.300643, 1.508456], [4.42353, 7.430201, 2.078573], [3.15894, 1.947474, 2.705067], [4.42353, 4.02821, 3.323939], [3.15894, 6.158352, 3.841406], [4.42353, 0.704688, 4.472964], [1.894351, 7.332763, 14.467547], [1.894351, 3.095107, 13.490438], [0.629761, 5.159107, 13.942937], [3.15894, 6.926762, 12.363475], [1.894351, 8.973816, 11.868933], [3.15894, 3.618457, 11.425226], [1.894351, 5.651525, 10.679329], [3.15894, 7.741264, 10.023437], [1.894351, 2.33905, 9.601147], [3.15894, 4.428788, 8.945255], [1.894351, 6.461857, 8.199358], [3.15894, 1.106497, 7.755652], [1.894351, 3.153552, 7.26111], [4.42353, 4.921206, 5.681647], [3.15894, 6.985206, 6.134146], [3.15894, 2.74755, 5.157038], [3.15894, 9.375625, 15.15162], [4.42353, 3.921961, 15.783178], [3.15894, 6.052104, 16.300645], [4.42353, 8.132839, 16.919518], [3.15894, 2.650113, 17.546011], [4.42353, 4.77967, 18.116128], [3.15894, 6.873918, 18.711357], [4.42353, 8.972831, 19.317715], [5.68812, 1.107482, 0.306869], [6.95271, 3.206395, 0.913228], [5.68812, 5.300643, 1.508456], [6.95271, 7.430201, 2.078573], [5.68812, 1.947474, 2.705067], [6.95271, 4.02821, 3.323939], [5.68812, 6.158352, 3.841406], [6.95271, 0.704688, 4.472964], [4.42353, 7.332763, 14.467547], [4.42353, 3.095107, 13.490438], [3.15894, 5.159107, 13.942937], [5.68812, 6.926762, 12.363475], [4.42353, 8.973816, 11.868933], [5.68812, 3.618457, 11.425226], [4.42353, 5.651525, 10.679329], [5.68812, 7.741264, 10.023437], [4.42353, 2.33905, 9.601147], [5.68812, 4.428788, 8.945255], [4.42353, 6.461857, 8.199358], [5.68812, 1.106497, 7.755652], [4.42353, 3.153552, 7.26111], [6.95271, 4.921206, 5.681647], [5.68812, 6.985206, 6.134146], [5.68812, 2.74755, 5.157038]]}}, {"cell": "Σ9(221) tilt boundary with one V", "site": "in place of one Cu, 0.3 Å from site 3, with like sites only 2.53 Å apart, 11 neighbours at 2.39–2.79 Å and the next at 3.22, +2.0 µB", "energy_from_the_grain_eV": -0.165, "dft_version": "0.2.0", "k_mesh": [4, 4, 2], "energy_eV": -632877.6402086113, "stress_GPa": [[0.497, -0.0, -0.0], [-0.0, -0.9194, -0.2149], [-0.0, -0.2149, -0.5382]], "total_site_moment_bohr_magnetons": 2.41, "start_made_by": "relaxation in the learned potential PET-OMat", "start_angstrom": {"symbols": ["Cu", "Cu", "Cu", "Cu", "Cu", "Cu", "Cu", "Cu", "Cu", "Cu", "Cu", "Cu", "Cu", "Cu", "Cu", "Cu", "Cu", "Cu", "Cu", "Cu", "Cu", "Cu", "Cu", "Cu", "Cu", "Cu", "Cu", "Cu", "Cu", "Cu", "Cu", "Cu", "Cu", "Cu", "Cu", "Cu", "Cu", "Cu", "Cu", "Cu", "Cu", "Cu", "Cu", "Cu", "Cu", "Cu", "Cu", "Cu", "Cu", "Cu", "Cu", "Cu", "Cu", "Cu", "Cu", "Cu", "Cu", "Cu", "Cu", "Cu", "Cu", "Cu", "Cu", "Cu", "Cu", "Cu", "Cu", "Cu", "Cu", "Cu", "Cu", "Cu", "Cu", "Cu", "Cu", "Cu", "Cu", "Cu", "Cu", "Cu", "Cu", "Cu", "Cu", "Cu", "V", "Cu", "Cu", "Cu", "Cu", "Cu", "Cu", "Cu", "Cu", "Cu", "Cu", "Cu"], "cell": [[7.587539, 0.0, 0.0], [0.0, 7.587539, 0.0], [0.0, 2.402721, 19.598203]], "positions": [[5.671752, 9.400667, 15.117582], [6.95674, 3.929656, 15.802361], [5.691039, 6.087872, 16.338269], [6.952365, 8.166279, 16.907877], [5.69072, 2.665559, 17.555898], [6.956285, 4.799685, 18.127527], [5.689981, 6.903317, 18.71963], [6.954662, 8.991301, 19.322933], [0.630705, 1.123682, 0.31568], [1.895007, 3.227274, 0.914129], [0.630705, 5.318464, 1.509824], [1.89531, 7.4435, 2.087008], [0.630705, 1.964136, 2.701565], [1.895036, 4.048599, 3.322511], [0.630705, 6.166394, 3.847927], [1.894941, 0.719023, 4.47253], [6.9623, 7.374163, 14.444436], [6.940533, 3.117983, 13.475644], [5.714256, 5.200436, 14.048822], [0.630705, 6.852662, 12.331942], [6.968951, 8.933779, 11.897664], [0.630705, 3.608795, 11.415385], [6.960653, 5.617359, 10.612561], [0.630705, 7.721262, 10.01894], [6.95456, 2.32101, 9.614574], [0.630705, 4.389101, 8.893617], [6.952026, 6.438525, 8.184236], [0.630705, 1.080606, 7.776167], [6.951016, 3.100266, 7.236793], [1.895338, 4.925525, 5.704787], [0.630705, 6.994919, 6.126417], [0.630705, 2.766479, 5.133724], [0.630705, 9.41329, 15.148306], [1.892208, 3.929656, 15.802361], [0.630705, 6.083233, 16.300556], [1.896584, 8.166279, 16.907877], [0.630705, 2.667958, 17.557197], [1.892663, 4.799685, 18.127527], [0.630705, 6.899336, 18.707016], [1.894287, 8.991301, 19.322933], [3.158508, 1.124066, 0.31812], [4.424474, 3.229861, 0.923132], [3.159811, 5.320766, 1.514833], [4.424474, 7.444182, 2.088377], [3.159449, 1.9647, 2.704293], [4.424474, 4.049607, 3.328578], [3.159639, 6.16837, 3.85351], [4.424474, 0.718983, 4.471843], [1.886649, 7.374163, 14.444436], [1.908416, 3.117983, 13.475644], [0.630705, 5.16225, 13.975538], [3.133159, 6.814882, 12.3476], [1.879998, 8.933779, 11.897664], [3.160842, 3.599835, 11.414672], [1.888296, 5.617359, 10.612561], [3.16484, 7.734091, 10.063931], [1.894388, 2.32101, 9.614574], [3.163968, 4.388494, 8.900824], [1.896923, 6.438525, 8.184236], [3.159596, 1.076717, 7.795423], [1.897933, 3.100266, 7.236793], [4.424474, 4.926752, 5.711949], [3.160895, 7.001599, 6.13386], [3.159913, 2.766775, 5.134557], [3.177196, 9.400667, 15.117582], [4.424474, 3.951876, 15.839658], [3.15791, 6.087872, 16.338269], [4.424474, 8.164271, 16.913341], [3.158228, 2.665559, 17.555898], [4.424474, 4.802813, 18.149097], [3.158968, 6.903317, 18.71963], [4.424474, 8.994341, 19.325265], [5.690441, 1.124066, 0.31812], [6.953942, 3.227274, 0.914129], [5.689138, 5.320766, 1.514833], [6.953639, 7.4435, 2.087008], [5.6895, 1.9647, 2.704293], [6.953913, 4.048599, 3.322511], [5.68931, 6.16837, 3.85351], [6.954007, 0.719023, 4.47253], [4.424474, 7.348909, 14.437147], [4.424474, 3.248681, 13.52181], [3.134693, 5.200436, 14.048822], [5.715789, 6.814882, 12.3476], [4.424474, 8.928204, 12.091249], [5.688107, 3.599835, 11.414672], [4.424474, 5.618729, 10.627108], [5.684109, 7.734091, 10.063931], [4.424474, 2.303728, 9.645667], [5.684981, 4.388494, 8.900824], [4.424474, 6.446139, 8.195935], [5.689352, 1.076717, 7.795423], [4.424474, 3.095303, 7.240076], [6.953611, 4.925525, 5.704787], [5.688054, 7.001599, 6.13386], [5.689035, 2.766775, 5.134557]]}, "relaxed_by_dft_angstrom": {"symbols": ["Cu", "Cu", "Cu", "Cu", "Cu", "Cu", "Cu", "Cu", "Cu", "Cu", "Cu", "Cu", "Cu", "Cu", "Cu", "Cu", "Cu", "Cu", "Cu", "Cu", "Cu", "Cu", "Cu", "Cu", "Cu", "Cu", "Cu", "Cu", "Cu", "Cu", "Cu", "Cu", "Cu", "Cu", "Cu", "Cu", "Cu", "Cu", "Cu", "Cu", "Cu", "Cu", "Cu", "Cu", "Cu", "Cu", "Cu", "Cu", "Cu", "Cu", "Cu", "Cu", "Cu", "Cu", "Cu", "Cu", "Cu", "Cu", "Cu", "Cu", "Cu", "Cu", "Cu", "Cu", "Cu", "Cu", "Cu", "Cu", "Cu", "Cu", "Cu", "Cu", "Cu", "Cu", "Cu", "Cu", "Cu", "Cu", "Cu", "Cu", "Cu", "Cu", "Cu", "Cu", "V", "Cu", "Cu", "Cu", "Cu", "Cu", "Cu", "Cu", "Cu", "Cu", "Cu", "Cu"], "cell": [[7.587539, 0.0, 0.0], [0.0, 7.587539, 0.0], [0.0, 2.402721, 19.598203]], "positions": [[5.667813, 9.409342, 15.106047], [6.9572, 3.927039, 15.803284], [5.692875, 6.090121, 16.350354], [6.952752, 8.173838, 16.903252], [5.691347, 2.665276, 17.5534], [6.957462, 4.800922, 18.128935], [5.690158, 6.907194, 18.71757], [6.955071, 8.99268, 19.323946], [0.630705, 1.12097, 0.311815], [1.89555, 3.225914, 0.913636], [0.630705, 5.316338, 1.505725], [1.894635, 7.44142, 2.08887], [0.630705, 1.960128, 2.697552], [1.894599, 4.048604, 3.31796], [0.630705, 6.165096, 3.847719], [1.895054, 0.714212, 4.47027], [6.960281, 7.384445, 14.44366], [6.935793, 3.123448, 13.464858], [5.72545, 5.215182, 14.075962], [0.630705, 6.842592, 12.329455], [6.98601, 8.931823, 11.882844], [0.630705, 3.610543, 11.403215], [6.963271, 5.616926, 10.598199], [0.630705, 7.722335, 10.017954], [6.951071, 2.3162, 9.612132], [0.630705, 4.380846, 8.885545], [6.952608, 6.438203, 8.189918], [0.630705, 1.074849, 7.778299], [6.950361, 3.091545, 7.23179], [1.894564, 4.91969, 5.696289], [0.630705, 6.987347, 6.127757], [0.630705, 2.767441, 5.122719], [0.630705, 9.423392, 15.141726], [1.891748, 3.927039, 15.803284], [0.630705, 6.086412, 16.295306], [1.896197, 8.173838, 16.903252], [0.630705, 2.667808, 17.554342], [1.891487, 4.800922, 18.128935], [0.630705, 6.900752, 18.702526], [1.893877, 8.99268, 19.323946], [3.157742, 1.121397, 0.31768], [4.424474, 3.22909, 0.924779], [3.159918, 5.320301, 1.512381], [4.424474, 7.442783, 2.091344], [3.159723, 1.960952, 2.704568], [4.424474, 4.050851, 3.324481], [3.159656, 6.167315, 3.857173], [4.424474, 0.714527, 4.473391], [1.888668, 7.384445, 14.44366], [1.913155, 3.123448, 13.464858], [0.630705, 5.164701, 13.984115], [3.120549, 6.788846, 12.347422], [1.862939, 8.931823, 11.882844], [3.155982, 3.613327, 11.400793], [1.885678, 5.616926, 10.598199], [3.163745, 7.730026, 10.070359], [1.897877, 2.3162, 9.612132], [3.165444, 4.383294, 8.896615], [1.896341, 6.438203, 8.189918], [3.161226, 1.070345, 7.809222], [1.898588, 3.091545, 7.23179], [4.424474, 4.920924, 5.705548], [3.161218, 6.996917, 6.139433], [3.160878, 2.770493, 5.124296], [3.181136, 9.409342, 15.106047], [4.424474, 3.956517, 15.849589], [3.156074, 6.090121, 16.350354], [4.424474, 8.171903, 16.909032], [3.157602, 2.665276, 17.5534], [4.424474, 4.803087, 18.157428], [3.158791, 6.907194, 18.71757], [4.424474, 8.996289, 19.325074], [5.691207, 1.121397, 0.31768], [6.953398, 3.225914, 0.913636], [5.68903, 5.320301, 1.512381], [6.954314, 7.44142, 2.08887], [5.689225, 1.960952, 2.704568], [6.95435, 4.048604, 3.31796], [5.689292, 6.167315, 3.857173], [6.953894, 0.714212, 4.47027], [4.424474, 7.334115, 14.456591], [4.424474, 3.311096, 13.528924], [3.123498, 5.215182, 14.075962], [5.7284, 6.788846, 12.347422], [4.424474, 8.932078, 12.172885], [5.692966, 3.613327, 11.400793], [4.424474, 5.618717, 10.621548], [5.685204, 7.730026, 10.070359], [4.424474, 2.303551, 9.649226], [5.683505, 4.383294, 8.896615], [4.424474, 6.45211, 8.208637], [5.687722, 1.070345, 7.809222], [4.424474, 3.085434, 7.238343], [6.954385, 4.91969, 5.696289], [5.68773, 6.996917, 6.139433], [5.68807, 2.770493, 5.124296]]}}, {"cell": "Σ9(221) tilt boundary with one V", "site": "in place of one Cu, 0.0 Å from site 11, with like sites only 2.51 Å apart, 12 neighbours at 2.55–2.61 Å and the next at 3.48, +2.0 µB", "energy_from_the_grain_eV": -0.072, "dft_version": "0.2.0", "k_mesh": [4, 4, 2], "energy_eV": -632877.5456677184, "stress_GPa": [[0.4221, -0.0, -0.0], [-0.0, -0.8641, -0.1947], [-0.0, -0.1947, -0.6542]], "total_site_moment_bohr_magnetons": 2.38, "start_made_by": "relaxation in the learned potential PET-OMat", "start_angstrom": {"symbols": ["Cu", "Cu", "Cu", "Cu", "Cu", "Cu", "Cu", "Cu", "Cu", "Cu", "Cu", "Cu", "Cu", "Cu", "Cu", "Cu", "Cu", "Cu", "Cu", "Cu", "Cu", "Cu", "Cu", "Cu", "Cu", "Cu", "Cu", "Cu", "Cu", "Cu", "Cu", "Cu", "Cu", "Cu", "V", "Cu", "Cu", "Cu", "Cu", "Cu", "Cu", "Cu", "Cu", "Cu", "Cu", "Cu", "Cu", "Cu", "Cu", "Cu", "Cu", "Cu", "Cu", "Cu", "Cu", "Cu", "Cu", "Cu", "Cu", "Cu", "Cu", "Cu", "Cu", "Cu", "Cu", "Cu", "Cu", "Cu", "Cu", "Cu", "Cu", "Cu", "Cu", "Cu", "Cu", "Cu", "Cu", "Cu", "Cu", "Cu", "Cu", "Cu", "Cu", "Cu", "Cu", "Cu", "Cu", "Cu", "Cu", "Cu", "Cu", "Cu", "Cu", "Cu", "Cu", "Cu"], "cell": [[7.587539, 0.0, 0.0], [0.0, 7.587539, 0.0], [0.0, 2.402721, 19.598203]], "positions": [[5.679264, 9.376358, 15.161408], [6.947537, 3.913656, 15.782019], [5.684687, 6.063813, 16.303457], [6.943662, 8.156428, 16.932195], [5.68218, 2.668439, 17.563139], [6.949457, 4.786313, 18.126646], [5.690877, 6.885035, 18.721273], [6.954389, 8.987362, 19.331807], [0.630705, 1.119667, 0.323516], [1.895097, 3.216104, 0.925424], [0.630705, 5.311369, 1.526124], [1.895569, 7.437549, 2.090896], [0.630705, 1.955248, 2.716969], [1.895378, 4.036102, 3.333103], [0.630705, 6.16615, 3.854904], [1.895473, 0.710589, 4.482294], [6.94681, 7.358097, 14.442478], [6.952132, 3.075973, 13.49162], [5.69392, 5.159213, 13.94929], [0.630705, 6.93154, 12.35157], [6.948184, 8.969871, 11.861013], [0.630705, 3.612142, 11.424717], [6.95559, 5.645701, 10.677096], [0.630705, 7.740174, 10.019926], [6.953127, 2.339259, 9.599698], [0.630705, 4.426892, 8.941686], [6.953119, 6.458856, 8.200453], [0.630705, 1.107678, 7.758683], [6.953555, 3.151451, 7.261235], [1.895119, 4.926484, 5.691483], [0.630705, 6.98965, 6.141581], [0.630705, 2.75336, 5.160878], [0.630705, 9.37312, 15.164222], [1.901412, 3.913656, 15.782019], [0.630705, 6.066495, 16.268037], [1.905287, 8.156428, 16.932195], [0.630705, 2.665111, 17.559865], [1.899491, 4.786313, 18.126646], [0.630705, 6.888149, 18.723848], [1.89456, 8.987362, 19.331807], [3.163533, 1.113632, 0.326424], [4.424474, 3.214675, 0.923007], [3.159754, 5.308389, 1.517311], [4.424474, 7.433238, 2.097058], [3.15964, 1.95568, 2.715584], [4.424474, 4.036028, 3.333977], [3.15922, 6.162061, 3.852036], [4.424474, 0.711719, 4.481438], [1.902138, 7.358097, 14.442478], [1.896817, 3.075973, 13.49162], [0.630705, 5.148396, 13.904052], [3.166637, 6.913478, 12.351417], [1.900765, 8.969871, 11.861013], [3.159641, 3.619588, 11.432311], [1.893359, 5.645701, 10.677096], [3.160305, 7.738713, 10.022756], [1.895822, 2.339259, 9.599698], [3.158815, 4.424591, 8.943318], [1.89583, 6.458856, 8.200453], [3.160248, 1.106633, 7.760952], [1.895393, 3.151451, 7.261235], [4.424474, 4.925302, 5.695512], [3.160666, 6.990076, 6.139195], [3.160048, 2.75357, 5.162183], [3.169685, 9.376358, 15.161408], [4.424474, 3.92653, 15.793071], [3.164262, 6.063813, 16.303457], [4.424474, 8.145876, 16.931321], [3.166768, 2.668439, 17.563139], [4.424474, 4.794885, 18.131821], [3.158072, 6.885035, 18.721273], [4.424474, 8.981235, 19.32925], [5.685416, 1.113632, 0.326424], [6.953852, 3.216104, 0.925424], [5.689194, 5.308389, 1.517311], [6.953379, 7.437549, 2.090896], [5.689309, 1.95568, 2.715584], [6.953571, 4.036102, 3.333103], [5.689729, 6.162061, 3.852036], [6.953475, 0.710589, 4.482294], [4.424474, 7.332092, 14.458541], [4.424474, 3.097378, 13.498367], [3.155029, 5.159213, 13.94929], [5.682311, 6.913478, 12.351417], [4.424474, 8.968292, 11.882954], [5.689308, 3.619588, 11.432311], [4.424474, 5.643423, 10.668973], [5.688643, 7.738713, 10.022756], [4.424474, 2.337508, 9.613171], [5.690134, 4.424591, 8.943318], [4.424474, 6.458943, 8.201049], [5.688701, 1.106633, 7.760952], [4.424474, 3.1487, 7.265709], [6.95383, 4.926484, 5.691483], [5.688282, 6.990076, 6.139195], [5.688901, 2.75357, 5.162183]]}, "relaxed_by_dft_angstrom": {"symbols": ["Cu", "Cu", "Cu", "Cu", "Cu", "Cu", "Cu", "Cu", "Cu", "Cu", "Cu", "Cu", "Cu", "Cu", "Cu", "Cu", "Cu", "Cu", "Cu", "Cu", "Cu", "Cu", "Cu", "Cu", "Cu", "Cu", "Cu", "Cu", "Cu", "Cu", "Cu", "Cu", "Cu", "Cu", "V", "Cu", "Cu", "Cu", "Cu", "Cu", "Cu", "Cu", "Cu", "Cu", "Cu", "Cu", "Cu", "Cu", "Cu", "Cu", "Cu", "Cu", "Cu", "Cu", "Cu", "Cu", "Cu", "Cu", "Cu", "Cu", "Cu", "Cu", "Cu", "Cu", "Cu", "Cu", "Cu", "Cu", "Cu", "Cu", "Cu", "Cu", "Cu", "Cu", "Cu", "Cu", "Cu", "Cu", "Cu", "Cu", "Cu", "Cu", "Cu", "Cu", "Cu", "Cu", "Cu", "Cu", "Cu", "Cu", "Cu", "Cu", "Cu", "Cu", "Cu", "Cu"], "cell": [[7.587539, 0.0, 0.0], [0.0, 7.587539, 0.0], [0.0, 2.402721, 19.598203]], "positions": [[5.676186, 9.379444, 15.159799], [6.941429, 3.899009, 15.781267], [5.671463, 6.068726, 16.311802], [6.936888, 8.176409, 16.937356], [5.679743, 2.672846, 17.567296], [6.943912, 4.782276, 18.138969], [5.696261, 6.887674, 18.716669], [6.956325, 8.992442, 19.335282], [0.630705, 1.120354, 0.327501], [1.895554, 3.215983, 0.927596], [0.630705, 5.310022, 1.527284], [1.895471, 7.435006, 2.094801], [0.630705, 1.950068, 2.719346], [1.894154, 4.036882, 3.328275], [0.630705, 6.167564, 3.858483], [1.897114, 0.705158, 4.483899], [6.940581, 7.376383, 14.423067], [6.950373, 3.079849, 13.489039], [5.700522, 5.168091, 13.976679], [0.630705, 6.927439, 12.339683], [6.948, 8.969211, 11.859821], [0.630705, 3.61142, 11.41745], [6.954823, 5.643048, 10.663717], [0.630705, 7.744005, 10.020392], [6.954089, 2.339553, 9.597057], [0.630705, 4.423747, 8.932998], [6.952338, 6.462632, 8.209921], [0.630705, 1.102116, 7.763926], [6.953426, 3.142166, 7.255277], [1.89466, 4.920325, 5.682416], [0.630705, 6.982646, 6.146377], [0.630705, 2.755643, 5.149956], [0.630705, 9.374092, 15.169434], [1.90752, 3.899009, 15.781267], [0.630705, 6.072819, 16.259158], [1.91206, 8.176409, 16.937356], [0.630705, 2.67625, 17.559075], [1.905037, 4.782276, 18.138969], [0.630705, 6.894149, 18.732748], [1.892623, 8.992442, 19.335282], [3.165236, 1.110129, 0.330797], [4.424474, 3.214578, 0.923913], [3.160458, 5.30822, 1.513372], [4.424474, 7.431511, 2.103481], [3.158857, 1.952532, 2.71523], [4.424474, 4.037535, 3.328544], [3.158775, 6.160023, 3.854026], [4.424474, 0.708218, 4.481906], [1.908367, 7.376383, 14.423067], [1.898575, 3.079849, 13.489039], [0.630705, 5.142783, 13.882929], [3.169869, 6.900788, 12.348208], [1.900949, 8.969211, 11.859821], [3.160179, 3.616941, 11.42149], [1.894126, 5.643048, 10.663717], [3.160511, 7.742685, 10.031843], [1.89486, 2.339553, 9.597057], [3.159832, 4.419407, 8.935626], [1.896611, 6.462632, 8.209921], [3.160732, 1.100199, 7.77145], [1.895522, 3.142166, 7.255277], [4.424474, 4.919074, 5.688193], [3.162444, 6.982597, 6.144703], [3.160081, 2.758513, 5.14909], [3.172762, 9.379444, 15.159799], [4.424474, 3.926205, 15.798355], [3.177486, 6.068726, 16.311802], [4.424474, 8.15374, 16.933276], [3.169205, 2.672846, 17.567296], [4.424474, 4.800468, 18.139288], [3.152688, 6.887674, 18.716669], [4.424474, 8.980604, 19.332501], [5.683712, 1.110129, 0.330797], [6.953394, 3.215983, 0.927596], [5.688491, 5.30822, 1.513372], [6.953477, 7.435006, 2.094801], [5.690092, 1.952532, 2.71523], [6.954794, 4.036882, 3.328275], [5.690173, 6.160023, 3.854026], [6.951835, 0.705158, 4.483899], [4.424474, 7.330013, 14.463912], [4.424474, 3.116107, 13.496249], [3.148426, 5.168091, 13.976679], [5.67908, 6.900788, 12.348208], [4.424474, 8.96883, 11.891973], [5.68877, 3.616941, 11.42149], [4.424474, 5.640361, 10.657856], [5.688437, 7.742685, 10.031843], [4.424474, 2.335028, 9.615035], [5.689117, 4.419407, 8.935626], [4.424474, 6.464317, 8.216577], [5.688217, 1.100199, 7.77145], [4.424474, 3.137095, 7.259345], [6.954289, 4.920325, 5.682416], [5.686505, 6.982597, 6.144703], [5.688868, 2.758513, 5.14909]]}}, {"cell": "Σ9(221) tilt boundary with one V", "site": "in place of one Cu, 0.1 Å from site 6, with like sites only 2.53 Å apart, 12 neighbours at 2.53–2.87 Å and the next at 3.26, +2.1 µB", "energy_from_the_grain_eV": -0.047, "dft_version": "0.2.0", "k_mesh": [4, 4, 2], "energy_eV": -632877.5153387468, "stress_GPa": [[0.4023, -0.0, -0.0], [-0.0, -0.6767, 0.167], [-0.0, 0.167, -0.8619]], "total_site_moment_bohr_magnetons": 2.48, "start_made_by": "relaxation in the learned potential PET-OMat", "start_angstrom": {"symbols": ["Cu", "Cu", "Cu", "Cu", "Cu", "Cu", "Cu", "Cu", "Cu", "Cu", "Cu", "Cu", "Cu", "Cu", "Cu", "Cu", "Cu", "Cu", "Cu", "Cu", "Cu", "Cu", "Cu", "Cu", "Cu", "Cu", "Cu", "Cu", "Cu", "Cu", "Cu", "Cu", "Cu", "Cu", "Cu", "Cu", "Cu", "Cu", "Cu", "Cu", "Cu", "Cu", "Cu", "Cu", "Cu", "Cu", "Cu", "Cu", "Cu", "Cu", "Cu", "Cu", "Cu", "Cu", "Cu", "Cu", "Cu", "Cu", "Cu", "Cu", "Cu", "Cu", "Cu", "Cu", "Cu", "Cu", "Cu", "Cu", "Cu", "Cu", "Cu", "Cu", "Cu", "Cu", "Cu", "Cu", "Cu", "Cu", "Cu", "Cu", "Cu", "Cu", "Cu", "Cu", "Cu", "V", "Cu", "Cu", "Cu", "Cu", "Cu", "Cu", "Cu", "Cu", "Cu", "Cu"], "cell": [[7.587539, 0.0, 0.0], [0.0, 7.587539, 0.0], [0.0, 2.402721, 19.598203]], "positions": [[5.689064, 9.353145, 15.184443], [6.955623, 3.911831, 15.804793], [5.689064, 6.045133, 16.307644], [6.954593, 8.11647, 16.938102], [5.689064, 2.639621, 17.561791], [6.953123, 4.775022, 18.125494], [5.689064, 6.866558, 18.72524], [6.954103, 8.965131, 19.329599], [0.630399, 1.104465, 0.314723], [1.895295, 3.202326, 0.922383], [0.631136, 5.296214, 1.516618], [1.895295, 7.429516, 2.084607], [0.630484, 1.948064, 2.709919], [1.895295, 4.027879, 3.332568], [0.630383, 6.15985, 3.84285], [1.895295, 0.710147, 4.473948], [6.95296, 7.319959, 14.469777], [6.964178, 3.056494, 13.530913], [5.689064, 5.130399, 13.951428], [0.636218, 6.923925, 12.363191], [6.951869, 8.977804, 11.866124], [0.63531, 3.652164, 11.452358], [6.970903, 5.714626, 10.635877], [0.642449, 7.785369, 10.01249], [6.952654, 2.369342, 9.601283], [0.628219, 4.450898, 8.940702], [6.956022, 6.503014, 8.191121], [0.635521, 1.128693, 7.73912], [6.956071, 3.171048, 7.257481], [1.895295, 4.929699, 5.681502], [0.632966, 6.993573, 6.129953], [0.630695, 2.74989, 5.162381], [0.638729, 9.350688, 15.190005], [1.895295, 3.912352, 15.793446], [0.630413, 6.041008, 16.302271], [1.895295, 8.109951, 16.947573], [0.631204, 2.641026, 17.561807], [1.895295, 4.773751, 18.124462], [0.629445, 6.863039, 18.725153], [1.895295, 8.966472, 19.329873], [3.16019, 1.104465, 0.314723], [4.424931, 3.201704, 0.921781], [3.159454, 5.296214, 1.516618], [4.424439, 7.42899, 2.083047], [3.160105, 1.948064, 2.709919], [4.424562, 4.02758, 3.330901], [3.160206, 6.15985, 3.84285], [4.424334, 0.708131, 4.471316], [1.895295, 7.315675, 14.473078], [1.895295, 3.066305, 13.51668], [0.629051, 5.143698, 13.937622], [3.154372, 6.923925, 12.363191], [1.895295, 8.980499, 11.866132], [3.15528, 3.652164, 11.452358], [1.895295, 5.68024, 10.663273], [3.148141, 7.785369, 10.01249], [1.895295, 2.374508, 9.602296], [3.16237, 4.450898, 8.940702], [1.895295, 6.482576, 8.195482], [3.155069, 1.128693, 7.73912], [1.895295, 3.174487, 7.262937], [4.425359, 4.932213, 5.682121], [3.157623, 6.993573, 6.129953], [3.159895, 2.74989, 5.162381], [3.15186, 9.350688, 15.190005], [4.422506, 3.911831, 15.804793], [3.160176, 6.041008, 16.302271], [4.423536, 8.11647, 16.938102], [3.159386, 2.641026, 17.561807], [4.425005, 4.775022, 18.125494], [3.161144, 6.863039, 18.725153], [4.424025, 8.965131, 19.329599], [5.689064, 1.103684, 0.31397], [6.953198, 3.201704, 0.921781], [5.689064, 5.29651, 1.517589], [6.95369, 7.42899, 2.083047], [5.689064, 1.947992, 2.709884], [6.953566, 4.02758, 3.330901], [5.689064, 6.160172, 3.842707], [6.953795, 0.708131, 4.471316], [4.425169, 7.319959, 14.469777], [4.413951, 3.056494, 13.530913], [3.161538, 5.143698, 13.937622], [5.689064, 6.896512, 12.359171], [4.426259, 8.977804, 11.866124], [5.689064, 3.705876, 11.458201], [4.407226, 5.714626, 10.635877], [5.689064, 7.785632, 10.016218], [4.425475, 2.369342, 9.601283], [5.689064, 4.463345, 8.922729], [4.422106, 6.503014, 8.191121], [5.689064, 1.131292, 7.734695], [4.422057, 3.171048, 7.257481], [6.952769, 4.932213, 5.682121], [5.689064, 6.993444, 6.129325], [5.689064, 2.749545, 5.161767]]}, "relaxed_by_dft_angstrom": {"symbols": ["Cu", "Cu", "Cu", "Cu", "Cu", "Cu", "Cu", "Cu", "Cu", "Cu", "Cu", "Cu", "Cu", "Cu", "Cu", "Cu", "Cu", "Cu", "Cu", "Cu", "Cu", "Cu", "Cu", "Cu", "Cu", "Cu", "Cu", "Cu", "Cu", "Cu", "Cu", "Cu", "Cu", "Cu", "Cu", "Cu", "Cu", "Cu", "Cu", "Cu", "Cu", "Cu", "Cu", "Cu", "Cu", "Cu", "Cu", "Cu", "Cu", "Cu", "Cu", "Cu", "Cu", "Cu", "Cu", "Cu", "Cu", "Cu", "Cu", "Cu", "Cu", "Cu", "Cu", "Cu", "Cu", "Cu", "Cu", "Cu", "Cu", "Cu", "Cu", "Cu", "Cu", "Cu", "Cu", "Cu", "Cu", "Cu", "Cu", "Cu", "Cu", "Cu", "Cu", "Cu", "Cu", "V", "Cu", "Cu", "Cu", "Cu", "Cu", "Cu", "Cu", "Cu", "Cu", "Cu"], "cell": [[7.587539, 0.0, 0.0], [0.0, 7.587539, 0.0], [0.0, 2.402721, 19.598203]], "positions": [[5.689064, 9.352995, 15.192392], [6.95696, 3.908518, 15.811654], [5.689064, 6.046419, 16.316803], [6.955485, 8.118044, 16.940682], [5.689064, 2.638956, 17.564435], [6.952514, 4.77616, 18.131238], [5.689064, 6.869183, 18.726644], [6.954759, 8.966041, 19.332811], [0.629975, 1.102817, 0.314803], [1.895295, 3.200678, 0.924283], [0.631827, 5.293876, 1.513196], [1.895295, 7.428644, 2.085793], [0.630604, 1.945228, 2.709576], [1.895295, 4.027727, 3.329334], [0.630312, 6.159117, 3.84198], [1.895295, 0.705103, 4.472787], [6.952486, 7.317053, 14.474702], [6.972304, 3.048756, 13.545311], [5.689064, 5.131565, 13.986839], [0.634695, 6.918646, 12.361382], [6.955119, 8.97576, 11.866338], [0.648284, 3.651381, 11.444047], [6.979159, 5.741349, 10.605168], [0.646106, 7.798269, 10.013878], [6.954342, 2.368996, 9.592393], [0.626079, 4.446593, 8.940926], [6.954903, 6.512884, 8.193236], [0.636375, 1.124624, 7.741315], [6.956541, 3.166399, 7.251339], [1.895295, 4.923286, 5.669528], [0.63376, 6.986291, 6.130583], [0.63056, 2.751822, 5.153136], [0.642496, 9.347118, 15.197612], [1.895295, 3.910973, 15.793678], [0.629696, 6.038765, 16.303276], [1.895295, 8.107599, 16.952468], [0.631989, 2.640138, 17.562515], [1.895295, 4.775078, 18.126676], [0.62835, 6.861602, 18.72418], [1.895295, 8.965945, 19.331863], [3.160614, 1.102817, 0.314803], [4.426444, 3.199746, 0.924261], [3.158762, 5.293876, 1.513196], [4.424508, 7.427806, 2.085915], [3.159986, 1.945228, 2.709576], [4.424286, 4.028468, 3.326251], [3.160277, 6.159117, 3.84198], [4.423656, 0.704521, 4.470279], [1.895295, 7.307803, 14.476335], [1.895295, 3.0715, 13.516379], [0.624171, 5.142337, 13.943586], [3.155895, 6.918646, 12.361382], [1.895295, 8.981517, 11.864844], [3.142305, 3.651381, 11.444047], [1.895295, 5.682859, 10.655472], [3.144484, 7.798269, 10.013878], [1.895295, 2.377535, 9.599086], [3.16451, 4.446593, 8.940926], [1.895295, 6.482966, 8.202924], [3.154215, 1.124624, 7.741315], [1.895295, 3.171474, 7.259837], [4.42578, 4.928157, 5.672558], [3.156829, 6.986291, 6.130583], [3.16003, 2.751822, 5.153136], [3.148093, 9.347118, 15.197612], [4.421168, 3.908518, 15.811654], [3.160893, 6.038765, 16.303276], [4.422643, 8.118044, 16.940682], [3.1586, 2.640138, 17.562515], [4.425615, 4.77616, 18.131238], [3.162239, 6.861602, 18.72418], [4.42337, 8.966041, 19.332811], [5.689064, 1.100601, 0.315089], [6.951684, 3.199746, 0.924261], [5.689064, 5.295348, 1.517141], [6.953621, 7.427806, 2.085915], [5.689064, 1.943585, 2.710973], [6.953842, 4.028468, 3.326251], [5.689064, 6.160629, 3.843649], [6.954472, 0.704521, 4.470279], [4.425642, 7.317053, 14.474702], [4.405824, 3.048756, 13.545311], [3.166419, 5.142337, 13.943586], [5.689064, 6.881094, 12.35724], [4.423009, 8.97576, 11.866338], [5.689064, 3.745657, 11.475392], [4.39897, 5.741349, 10.605168], [5.689064, 7.802012, 10.022049], [4.423786, 2.368996, 9.592393], [5.689064, 4.470499, 8.89991], [4.423225, 6.512884, 8.193236], [5.689064, 1.130747, 7.739686], [4.421587, 3.166399, 7.251339], [6.952349, 4.928157, 5.672558], [5.689064, 6.989864, 6.129792], [5.689064, 2.754689, 5.149245]]}}, {"cell": "clean Σ5(100) twist boundary", "dft_version": "0.2.0", "k_mesh": [4, 4, 2], "energy_eV": -663116.5369925527, "stress_GPa": [[1.9178, -0.0, -0.0], [-0.0, 1.9178, -0.0], [-0.0, -0.0, 0.3681]], "total_site_moment_bohr_magnetons": 0.0, "start_made_by": "relaxation in the learned potential PET-OMat", "start_angstrom": {"symbols": ["Cu", "Cu", "Cu", "Cu", "Cu", "Cu", "Cu", "Cu", "Cu", "Cu", "Cu", "Cu", "Cu", "Cu", "Cu", "Cu", "Cu", "Cu", "Cu", "Cu", "Cu", "Cu", "Cu", "Cu", "Cu", "Cu", "Cu", "Cu", "Cu", "Cu", "Cu", "Cu", "Cu", "Cu", "Cu", "Cu", "Cu", "Cu", "Cu", "Cu", "Cu", "Cu", "Cu", "Cu", "Cu", "Cu", "Cu", "Cu", "Cu", "Cu", "Cu", "Cu", "Cu", "Cu", "Cu", "Cu", "Cu", "Cu", "Cu", "Cu", "Cu", "Cu", "Cu", "Cu", "Cu", "Cu", "Cu", "Cu", "Cu", "Cu", "Cu", "Cu", "Cu", "Cu", "Cu", "Cu", "Cu", "Cu", "Cu", "Cu", "Cu", "Cu", "Cu", "Cu", "Cu", "Cu", "Cu", "Cu", "Cu", "Cu", "Cu", "Cu", "Cu", "Cu", "Cu", "Cu", "Cu", "Cu", "Cu", "Cu"], "cell": [[7.587539, -2.52918, 0.0], [2.52918, 7.587539, 0.0], [0.0, 0.0, 18.470154]], "positions": [[7.261656, 2.404228, 14.941692], [2.287667, 2.34322, 14.941692], [2.275986, 4.945088, 14.718425], [9.851844, 5.017777, 14.941692], [7.407034, -0.10159, 14.941692], [8.618643, 3.662441, 16.676034], [3.520868, 3.698556, 16.676034], [6.051698, 1.131611, 16.676034], [1.011396, 1.151319, 16.74681], [8.616992, 1.171027, 16.676034], [9.851674, 4.936952, 0.010568], [7.326209, -0.10142, 0.010568], [7.342481, 2.404058, 0.010568], [2.287837, 2.424045, 0.010568], [2.275986, 4.945088, 0.010568], [1.011396, 1.151319, 1.74448], [8.616992, 1.171027, 1.815255], [8.618643, 3.662441, 1.815255], [3.520868, 3.698556, 1.815255], [6.051698, 1.131611, 1.815255], [2.287667, 2.34322, 3.549598], [2.275986, 4.945088, 3.772865], [4.793484, 2.488598, 3.549598], [7.407034, -0.10159, 3.549598], [7.261656, 2.404228, 3.549598], [8.144241, 2.110033, 12.784675], [2.581862, 3.225805, 12.784675], [9.557648, 4.135192, 12.784675], [6.524449, 0.192605, 12.784675], [1.011396, 1.151319, 13.007942], [2.275986, 4.945088, 10.979556], [4.32593, 3.430202, 11.050332], [6.320052, 1.936674, 11.050332], [8.348638, 0.365964, 11.050332], [7.81358, 3.930795, 11.050332], [6.58921, 0.144246, 9.245645], [1.011396, 1.151319, 9.245645], [8.07948, 2.158392, 9.245645], [2.533503, 3.161043, 9.245645], [9.606008, 4.199954, 9.245645], [8.348638, 0.365964, 7.440958], [2.755221, 1.401616, 7.440958], [2.275986, 4.945088, 7.511734], [4.32593, 3.430202, 7.440958], [6.320052, 1.936674, 7.440958], [2.581862, 3.225805, 5.706615], [9.557648, 4.135192, 5.706615], [6.524449, 0.192605, 5.706615], [1.011396, 1.151319, 5.483348], [8.144241, 2.110033, 5.706615], [2.203297, -0.124952, 14.941692], [7.346026, 4.872399, 14.941692], [4.805165, -0.113271, 14.718425], [4.793484, 2.488598, 14.941692], [4.877854, 4.956769, 14.941692], [3.560284, 1.133261, 16.676034], [6.050047, -1.359803, 16.676034], [3.522518, 6.18997, 16.676034], [6.069755, 3.680498, 16.74681], [6.087813, 6.229386, 16.676034], [4.793315, 2.407773, 0.010568], [4.797029, 4.956939, 0.010568], [2.284122, -0.125121, 0.010568], [7.346196, 4.953224, 0.010568], [4.805165, -0.113271, 0.010568], [6.069755, 3.680498, 1.74448], [6.087813, 6.229386, 1.815255], [3.560284, 1.133261, 1.815255], [6.050047, -1.359803, 1.815255], [3.522518, 6.18997, 1.815255], [7.346026, 4.872399, 3.549598], [4.805165, -0.113271, 3.772865], [9.851844, 5.017777, 3.549598], [4.877854, 4.956769, 3.549598], [2.203297, -0.124952, 3.549598], [3.085882, -0.419147, 12.784675], [7.640221, 5.754985, 12.784675], [4.499289, 1.606012, 12.784675], [3.995269, 5.250964, 12.784675], [6.069755, 3.680498, 13.007942], [4.805165, -0.113271, 10.979556], [6.85511, -1.628157, 11.050332], [3.790872, 6.995033, 11.050332], [5.819459, 5.424323, 11.050332], [2.755221, 1.401616, 11.050332], [4.060031, 5.202605, 9.245645], [6.069755, 3.680498, 9.245645], [3.021121, -0.370788, 9.245645], [7.591862, 5.690223, 9.245645], [4.547649, 1.670774, 9.245645], [5.819459, 5.424323, 7.440958], [7.81358, 3.930795, 7.440958], [4.805165, -0.113271, 7.511734], [6.85511, -1.628157, 7.440958], [3.790872, 6.995033, 7.440958], [7.640221, 5.754985, 5.706615], [4.499289, 1.606012, 5.706615], [3.995269, 5.250964, 5.706615], [6.069755, 3.680498, 5.483348], [3.085882, -0.419147, 5.706615]]}, "relaxed_by_dft_angstrom": {"symbols": ["Cu", "Cu", "Cu", "Cu", "Cu", "Cu", "Cu", "Cu", "Cu", "Cu", "Cu", "Cu", "Cu", "Cu", "Cu", "Cu", "Cu", "Cu", "Cu", "Cu", "Cu", "Cu", "Cu", "Cu", "Cu", "Cu", "Cu", "Cu", "Cu", "Cu", "Cu", "Cu", "Cu", "Cu", "Cu", "Cu", "Cu", "Cu", "Cu", "Cu", "Cu", "Cu", "Cu", "Cu", "Cu", "Cu", "Cu", "Cu", "Cu", "Cu", "Cu", "Cu", "Cu", "Cu", "Cu", "Cu", "Cu", "Cu", "Cu", "Cu", "Cu", "Cu", "Cu", "Cu", "Cu", "Cu", "Cu", "Cu", "Cu", "Cu", "Cu", "Cu", "Cu", "Cu", "Cu", "Cu", "Cu", "Cu", "Cu", "Cu", "Cu", "Cu", "Cu", "Cu", "Cu", "Cu", "Cu", "Cu", "Cu", "Cu", "Cu", "Cu", "Cu", "Cu", "Cu", "Cu", "Cu", "Cu", "Cu", "Cu"], "cell": [[7.587539, -2.52918, 0.0], [2.52918, 7.587539, 0.0], [0.0, 0.0, 18.470154]], "positions": [[7.261656, 2.404228, 14.941692], [2.287667, 2.34322, 14.941692], [2.275986, 4.945088, 14.718425], [9.851844, 5.017777, 14.941692], [7.407034, -0.10159, 14.941692], [8.618643, 3.662441, 16.676035], [3.520868, 3.698556, 16.676035], [6.051698, 1.131611, 16.676035], [1.011396, 1.151319, 16.74681], [8.616992, 1.171027, 16.676035], [9.851674, 4.936952, 0.010568], [7.326209, -0.10142, 0.010568], [7.342481, 2.404058, 0.010568], [2.287836, 2.424045, 0.010568], [2.275986, 4.945088, 0.010568], [1.011396, 1.151319, 1.744479], [8.616992, 1.171027, 1.815255], [8.618643, 3.662441, 1.815255], [3.520868, 3.698556, 1.815255], [6.051698, 1.131611, 1.815255], [2.287667, 2.34322, 3.549598], [2.275986, 4.945088, 3.772865], [4.793484, 2.488598, 3.549598], [7.407034, -0.10159, 3.549598], [7.261656, 2.404228, 3.549598], [8.144241, 2.110032, 12.784675], [2.581862, 3.225805, 12.784675], [9.557649, 4.135192, 12.784675], [6.524449, 0.192605, 12.784675], [1.011396, 1.151319, 13.007942], [2.275986, 4.945088, 10.979556], [4.32593, 3.430202, 11.050332], [6.320052, 1.936674, 11.050332], [8.348638, 0.365964, 11.050332], [7.81358, 3.930795, 11.050332], [6.58921, 0.144246, 9.245645], [1.011396, 1.151319, 9.245645], [8.07948, 2.158392, 9.245645], [2.533503, 3.161043, 9.245645], [9.606008, 4.199954, 9.245645], [8.348638, 0.365964, 7.440958], [2.755221, 1.401616, 7.440958], [2.275986, 4.945088, 7.511733], [4.32593, 3.430202, 7.440958], [6.320052, 1.936674, 7.440958], [2.581862, 3.225805, 5.706615], [9.557649, 4.135192, 5.706615], [6.524449, 0.192605, 5.706615], [1.011396, 1.151319, 5.483348], [8.144241, 2.110032, 5.706615], [2.203297, -0.124952, 14.941692], [7.346026, 4.872399, 14.941692], [4.805165, -0.113271, 14.718425], [4.793484, 2.488598, 14.941692], [4.877854, 4.956769, 14.941692], [3.560283, 1.133261, 16.676035], [6.050047, -1.359803, 16.676035], [3.522518, 6.18997, 16.676035], [6.069755, 3.680498, 16.74681], [6.087813, 6.229386, 16.676035], [4.793315, 2.407773, 0.010568], [4.797029, 4.956939, 0.010568], [2.284122, -0.125122, 0.010568], [7.346196, 4.953224, 0.010568], [4.805165, -0.113271, 0.010568], [6.069755, 3.680498, 1.744479], [6.087813, 6.229386, 1.815255], [3.560283, 1.133261, 1.815255], [6.050047, -1.359803, 1.815255], [3.522518, 6.18997, 1.815255], [7.346026, 4.872399, 3.549598], [4.805165, -0.113271, 3.772865], [9.851844, 5.017777, 3.549598], [4.877854, 4.956769, 3.549598], [2.203297, -0.124952, 3.549598], [3.085882, -0.419147, 12.784675], [7.640221, 5.754985, 12.784675], [4.499289, 1.606012, 12.784675], [3.995269, 5.250964, 12.784675], [6.069755, 3.680498, 13.007942], [4.805165, -0.113271, 10.979556], [6.85511, -1.628158, 11.050332], [3.790872, 6.995033, 11.050332], [5.819459, 5.424323, 11.050332], [2.755221, 1.401616, 11.050332], [4.060031, 5.202605, 9.245645], [6.069755, 3.680498, 9.245645], [3.02112, -0.370788, 9.245645], [7.591862, 5.690223, 9.245645], [4.547648, 1.670774, 9.245645], [5.819459, 5.424323, 7.440958], [7.81358, 3.930795, 7.440958], [4.805165, -0.113271, 7.511733], [6.85511, -1.628158, 7.440958], [3.790872, 6.995033, 7.440958], [7.640221, 5.754985, 5.706615], [4.499289, 1.606012, 5.706615], [3.995269, 5.250964, 5.706615], [6.069755, 3.680498, 5.483348], [3.085882, -0.419147, 5.706615]]}}, {"cell": "Σ5(100) twist boundary with one V", "site": "in place of one Cu, 0.0 Å from site 2, 12 neighbours at 2.65–2.67 Å and the next at 3.48, +2.2 µB", "energy_from_the_grain_eV": -0.312, "dft_version": "0.2.0", "k_mesh": [4, 4, 2], "energy_eV": -659401.9230992217, "stress_GPa": [[1.4617, 0.0, -0.0], [0.0, 1.4617, -0.0], [-0.0, -0.0, -0.1457]], "total_site_moment_bohr_magnetons": 2.53, "start_made_by": "relaxation in the learned potential PET-OMat", "start_angstrom": {"symbols": ["Cu", "Cu", "Cu", "Cu", "Cu", "Cu", "Cu", "Cu", "Cu", "Cu", "Cu", "Cu", "Cu", "Cu", "Cu", "Cu", "Cu", "Cu", "Cu", "Cu", "Cu", "V", "Cu", "Cu", "Cu", "Cu", "Cu", "Cu", "Cu", "Cu", "Cu", "Cu", "Cu", "Cu", "Cu", "Cu", "Cu", "Cu", "Cu", "Cu", "Cu", "Cu", "Cu", "Cu", "Cu", "Cu", "Cu", "Cu", "Cu", "Cu", "Cu", "Cu", "Cu", "Cu", "Cu", "Cu", "Cu", "Cu", "Cu", "Cu", "Cu", "Cu", "Cu", "Cu", "Cu", "Cu", "Cu", "Cu", "Cu", "Cu", "Cu", "Cu", "Cu", "Cu", "Cu", "Cu", "Cu", "Cu", "Cu", "Cu", "Cu", "Cu", "Cu", "Cu", "Cu", "Cu", "Cu", "Cu", "Cu", "Cu", "Cu", "Cu", "Cu", "Cu", "Cu", "Cu", "Cu", "Cu", "Cu", "Cu"], "cell": [[7.587539, -2.52918, 0.0], [2.52918, 7.587539, 0.0], [0.0, 0.0, 18.470154]], "positions": [[7.262562, 2.40731, 14.943386], [2.28877, 2.346878, 14.943386], [2.276703, 4.948557, 14.723389], [9.852175, 5.021057, 14.943386], [7.410343, -0.098445, 14.940563], [8.619741, 3.666853, 16.677757], [3.521204, 3.701082, 16.677757], [6.052629, 1.132737, 16.669913], [1.012113, 1.154788, 16.74412], [8.616766, 1.174876, 16.677757], [9.853912, 4.946398, 0.004322], [7.321942, -0.09784, 0.003119], [7.337221, 2.409047, 0.004322], [2.287033, 2.421537, 0.004322], [2.276703, 4.948557, 0.007859], [1.012113, 1.154788, 1.74159], [8.609965, 1.172006, 1.803831], [8.61687, 3.673654, 1.803831], [3.524075, 3.69428, 1.803831], [6.040669, 1.140386, 1.814994], [2.278284, 2.312671, 3.555475], [2.276703, 4.948557, 3.76534], [4.756216, 2.498296, 3.560491], [7.413981, -0.060136, 3.560491], [7.228355, 2.417796, 3.555475], [8.145917, 2.113167, 12.78927], [2.582914, 3.230232, 12.78927], [9.558031, 4.137702, 12.78927], [6.524248, 0.19795, 12.78854], [1.012113, 1.154788, 13.011896], [2.276703, 4.948557, 10.985207], [4.325382, 3.434224, 11.057428], [6.321177, 1.942999, 11.059341], [8.349909, 0.370698, 11.057428], [7.815563, 3.93371, 11.057428], [6.589878, 0.151174, 9.261444], [1.012113, 1.154788, 9.257663], [8.082402, 2.161606, 9.251522], [2.534474, 3.166717, 9.251522], [9.606471, 4.201217, 9.251522], [8.347598, 0.365607, 7.454661], [2.760169, 1.400233, 7.461998], [2.276703, 4.948557, 7.51017], [4.330473, 3.431914, 7.454661], [6.315918, 1.935911, 7.461998], [2.581766, 3.212713, 5.721739], [9.559179, 4.155221, 5.721739], [6.522874, 0.186739, 5.72154], [1.012113, 1.154788, 5.501338], [8.128398, 2.114314, 5.721739], [2.201422, -0.121159, 14.940563], [7.346419, 4.873276, 14.940563], [4.805882, -0.109802, 14.718154], [4.794525, 2.494659, 14.940563], [4.878382, 4.960624, 14.943386], [3.563344, 1.136944, 16.669913], [6.048421, -1.356549, 16.669913], [3.524178, 6.193058, 16.677757], [6.070472, 3.683967, 16.74412], [6.088316, 6.235198, 16.669913], [4.79392, 2.406258, 0.003119], [4.803723, 4.958887, 0.004322], [2.289823, -0.121765, 0.003119], [7.347025, 4.961677, 0.003119], [4.805882, -0.109802, 0.005501], [6.070472, 3.683967, 1.74159], [6.100276, 6.227549, 1.814994], [3.555694, 1.124984, 1.814994], [6.05607, -1.344589, 1.814994], [3.53098, 6.195929, 1.803831], [7.384728, 4.869639, 3.560491], [4.805882, -0.109802, 3.778071], [9.862661, 5.055264, 3.555475], [4.912589, 4.950138, 3.555475], [2.197784, -0.159468, 3.560491], [3.087517, -0.417555, 12.78854], [7.642815, 5.759372, 12.78854], [4.49813, 1.608563, 12.78854], [3.995028, 5.254768, 12.78927], [6.070472, 3.683967, 13.011896], [4.805882, -0.109802, 10.986855], [6.858684, -1.625097, 11.059341], [3.791036, 6.997236, 11.057428], [5.819768, 5.424935, 11.059341], [2.753081, 1.405493, 11.059341], [4.058543, 5.206328, 9.251522], [6.070472, 3.683967, 9.257663], [3.021887, -0.370778, 9.261444], [7.596038, 5.693741, 9.261444], [4.544907, 1.674193, 9.261444], [5.825027, 5.432023, 7.461998], [7.810472, 3.936021, 7.454661], [4.805882, -0.109802, 7.52884], [6.851596, -1.619837, 7.461998], [3.793347, 7.002328, 7.454661], [7.631603, 5.760745, 5.72154], [4.509341, 1.60719, 5.72154], [4.012547, 5.25362, 5.721739], [6.070472, 3.683967, 5.501338], [3.088891, -0.406343, 5.72154]]}, "relaxed_by_dft_angstrom": {"symbols": ["Cu", "Cu", "Cu", "Cu", "Cu", "Cu", "Cu", "Cu", "Cu", "Cu", "Cu", "Cu", "Cu", "Cu", "Cu", "Cu", "Cu", "Cu", "Cu", "Cu", "Cu", "V", "Cu", "Cu", "Cu", "Cu", "Cu", "Cu", "Cu", "Cu", "Cu", "Cu", "Cu", "Cu", "Cu", "Cu", "Cu", "Cu", "Cu", "Cu", "Cu", "Cu", "Cu", "Cu", "Cu", "Cu", "Cu", "Cu", "Cu", "Cu", "Cu", "Cu", "Cu", "Cu", "Cu", "Cu", "Cu", "Cu", "Cu", "Cu", "Cu", "Cu", "Cu", "Cu", "Cu", "Cu", "Cu", "Cu", "Cu", "Cu", "Cu", "Cu", "Cu", "Cu", "Cu", "Cu", "Cu", "Cu", "Cu", "Cu", "Cu", "Cu", "Cu", "Cu", "Cu", "Cu", "Cu", "Cu", "Cu", "Cu", "Cu", "Cu", "Cu", "Cu", "Cu", "Cu", "Cu", "Cu", "Cu", "Cu"], "cell": [[7.587539, -2.52918, 0.0], [2.52918, 7.587539, 0.0], [0.0, 0.0, 18.470154]], "positions": [[7.264168, 2.407604, 14.943481], [2.288476, 2.348483, 14.943481], [2.276703, 4.948557, 14.722136], [9.852468, 5.019451, 14.943481], [7.409227, -0.098209, 14.940234], [8.619526, 3.665621, 16.676361], [3.521419, 3.702314, 16.676361], [6.05186, 1.133568, 16.667135], [1.012113, 1.154788, 16.743817], [8.617998, 1.174661, 16.676361], [9.851444, 4.947041, -4.4e-05], [7.319614, -0.097425, -0.002185], [7.336578, 2.406579, -4.4e-05], [2.289501, 2.420894, -4.4e-05], [2.276703, 4.948557, 0.011132], [1.012113, 1.154788, 1.734671], [8.604096, 1.167155, 1.790532], [8.61202, 3.679523, 1.790532], [3.528925, 3.688411, 1.790532], [6.037622, 1.143365, 1.813043], [2.277238, 2.291359, 3.558711], [2.276703, 4.948557, 3.775098], [4.743738, 2.502759, 3.559904], [7.418444, -0.047658, 3.559904], [7.207044, 2.418842, 3.558711], [8.144748, 2.113376, 12.788821], [2.582704, 3.229064, 12.788821], [9.55824, 4.138871, 12.788821], [6.525904, 0.195421, 12.787303], [1.012113, 1.154788, 13.010199], [2.276703, 4.948557, 10.984148], [4.32444, 3.43629, 11.057451], [6.319333, 1.942, 11.059394], [8.351974, 0.37164, 11.057451], [7.816505, 3.931645, 11.057451], [6.590995, 0.154874, 9.263943], [1.012113, 1.154788, 9.260691], [8.081953, 2.160825, 9.252635], [2.535255, 3.166269, 9.252635], [9.605689, 4.201666, 9.252635], [8.347591, 0.36666, 7.459392], [2.760873, 1.393214, 7.467272], [2.276703, 4.948557, 7.508215], [4.32942, 3.431907, 7.459392], [6.308898, 1.935208, 7.467272], [2.574986, 3.199498, 5.736758], [9.565959, 4.168436, 5.736758], [6.522931, 0.190938, 5.720335], [1.012113, 1.154788, 5.506335], [8.115183, 2.121095, 5.736758], [2.202538, -0.121395, 14.940234], [7.346655, 4.874392, 14.940234], [4.805882, -0.109802, 14.718794], [4.794289, 2.493542, 14.940234], [4.876777, 4.960331, 14.943481], [3.562513, 1.136176, 16.667135], [6.049252, -1.35578, 16.667135], [3.522946, 6.193273, 16.676361], [6.070472, 3.683967, 16.743817], [6.089084, 6.234367, 16.667135], [4.793505, 2.403929, -0.002185], [4.804366, 4.961355, -4.4e-05], [2.292151, -0.122179, -0.002185], [7.34744, 4.964005, -0.002185], [4.805882, -0.109802, 0.003397], [6.070472, 3.683967, 1.734671], [6.103322, 6.22457, 1.813043], [3.552716, 1.121938, 1.813043], [6.059049, -1.341542, 1.813043], [3.536849, 6.200779, 1.790532], [7.397207, 4.865175, 3.559904], [4.805882, -0.109802, 3.776258], [9.863707, 5.076576, 3.558711], [4.933901, 4.949092, 3.558711], [2.193321, -0.171947, 3.559904], [3.085861, -0.415025, 12.787303], [7.640285, 5.757716, 12.787303], [4.500659, 1.610219, 12.787303], [3.996196, 5.254559, 12.788821], [6.070472, 3.683967, 13.010199], [4.805882, -0.109802, 10.98404], [6.857685, -1.623253, 11.059394], [3.78897, 6.996294, 11.057451], [5.821612, 5.425935, 11.059394], [2.75408, 1.403648, 11.059394], [4.058992, 5.20711, 9.252635], [6.070472, 3.683967, 9.260691], [3.02077, -0.374479, 9.263943], [7.599739, 5.692624, 9.263943], [4.541206, 1.675311, 9.263943], [5.832046, 5.432727, 7.467272], [7.811525, 3.936028, 7.459392], [4.805882, -0.109802, 7.531382], [6.850892, -1.612818, 7.467272], [3.793353, 7.001275, 7.459392], [7.635803, 5.760688, 5.720335], [4.505142, 1.607246, 5.720335], [4.025762, 5.24684, 5.736758], [6.070472, 3.683967, 5.506335], [3.088834, -0.410543, 5.720335]]}}, {"cell": "Σ5(100) twist boundary with one V", "site": "in place of one Cu, 0.0 Å from site 3, with like sites only 2.49 Å apart, 12 neighbours at 2.51–2.65 Å and the next at 3.49, +1.9 µB", "energy_from_the_grain_eV": -0.13, "dft_version": "0.2.0", "k_mesh": [4, 4, 2], "energy_eV": -659401.7412910542, "stress_GPa": [[1.4709, -0.0185, 0.1635], [-0.0185, 1.4549, -0.0165], [0.1635, -0.0165, -0.1612]], "total_site_moment_bohr_magnetons": 2.22, "start_made_by": "relaxation in the learned potential PET-OMat", "start_angstrom": {"symbols": ["Cu", "Cu", "Cu", "Cu", "Cu", "Cu", "Cu", "Cu", "Cu", "Cu", "Cu", "Cu", "Cu", "Cu", "Cu", "Cu", "Cu", "Cu", "Cu", "Cu", "Cu", "Cu", "Cu", "Cu", "Cu", "Cu", "Cu", "Cu", "Cu", "Cu", "Cu", "Cu", "Cu", "Cu", "Cu", "Cu", "Cu", "Cu", "Cu", "Cu", "Cu", "Cu", "Cu", "Cu", "Cu", "Cu", "Cu", "Cu", "Cu", "Cu", "Cu", "Cu", "Cu", "Cu", "Cu", "V", "Cu", "Cu", "Cu", "Cu", "Cu", "Cu", "Cu", "Cu", "Cu", "Cu", "Cu", "Cu", "Cu", "Cu", "Cu", "Cu", "Cu", "Cu", "Cu", "Cu", "Cu", "Cu", "Cu", "Cu", "Cu", "Cu", "Cu", "Cu", "Cu", "Cu", "Cu", "Cu", "Cu", "Cu", "Cu", "Cu", "Cu", "Cu", "Cu", "Cu", "Cu", "Cu", "Cu", "Cu"], "cell": [[7.587539, -2.52918, 0.0], [2.52918, 7.587539, 0.0], [0.0, 0.0, 18.470154]], "positions": [[7.233554, 2.394898, 14.928083], [2.218223, 2.363579, 14.928246], [2.267901, 4.964332, 14.719707], [9.786476, 5.031026, 14.934689], [7.355246, -0.106269, 14.954353], [8.580193, 3.661999, 16.676135], [3.487366, 3.70866, 16.681719], [6.03239, 1.130948, 16.68268], [0.954559, 1.153593, 16.747095], [8.593152, 1.175916, 16.680941], [9.806801, 4.937465, 0.022151], [7.290085, -0.103071, 0.026166], [7.314511, 2.400409, 0.023745], [2.245684, 2.42433, 0.025126], [2.242035, 4.949967, 0.021225], [0.974859, 1.14534, 1.757804], [8.580648, 1.17666, 1.835492], [8.584197, 3.658844, 1.832381], [3.486174, 3.698252, 1.823918], [6.020368, 1.129642, 1.829967], [2.249739, 2.347175, 3.553851], [2.257778, 4.947728, 3.786585], [4.752756, 2.48994, 3.561858], [7.375273, -0.114652, 3.549505], [7.223881, 2.393952, 3.578734], [8.185924, 2.112569, 12.791749], [2.640217, 3.233298, 12.786421], [9.613603, 4.135001, 12.773766], [6.563436, 0.20137, 12.773042], [1.021883, 1.164985, 12.997711], [2.315321, 4.948897, 10.978333], [4.368902, 3.442015, 11.043208], [6.364694, 1.94676, 11.04529], [8.392688, 0.374657, 11.052513], [7.857365, 3.936222, 11.052157], [6.6287, 0.152513, 9.248891], [1.050741, 1.161977, 9.247092], [8.118674, 2.165519, 9.247314], [2.572114, 3.168798, 9.245643], [9.645072, 4.206924, 9.247485], [8.386114, 0.374632, 7.441766], [2.790405, 1.41174, 7.44301], [2.311802, 4.949633, 7.517001], [4.36109, 3.441044, 7.448563], [6.357405, 1.946829, 7.451], [2.62519, 3.230948, 5.701895], [9.598386, 4.141455, 5.727251], [6.55594, 0.20681, 5.716194], [1.02704, 1.161932, 5.492458], [8.175978, 2.121201, 5.713726], [2.14762, -0.143353, 14.912262], [7.292961, 4.869533, 14.946165], [4.781074, -0.106718, 14.71815], [4.749903, 2.499538, 14.921588], [4.840931, 4.945832, 14.952099], [3.513629, 1.126665, 16.660456], [5.988669, -1.360899, 16.687759], [3.480798, 6.208074, 16.682442], [6.034053, 3.653307, 16.75114], [6.036019, 6.204923, 16.683592], [4.7624, 2.40712, 0.028564], [4.760863, 4.949648, 0.024822], [2.238754, -0.133926, 0.027778], [7.304543, 4.941098, 0.02184], [4.771531, -0.121195, 0.026893], [6.044417, 3.676611, 1.765897], [6.052683, 6.225788, 1.828528], [3.525036, 1.129724, 1.828385], [6.016933, -1.369747, 1.831182], [3.483426, 6.185861, 1.835681], [7.313866, 4.874038, 3.562326], [4.789011, -0.10795, 3.779751], [9.819755, 5.013754, 3.566999], [4.848405, 4.947819, 3.550879], [2.173276, -0.132196, 3.569783], [3.126572, -0.403816, 12.78209], [7.695847, 5.753484, 12.797575], [4.556049, 1.613325, 12.762576], [4.040487, 5.26319, 12.775313], [6.101245, 3.69608, 12.994215], [4.8454, -0.111113, 10.979596], [6.892962, -1.622426, 11.045097], [3.83445, 7.005755, 11.046969], [5.866391, 5.43666, 11.052034], [2.79498, 1.412168, 11.049722], [4.1, 5.213061, 9.248895], [6.11065, 3.692325, 9.247662], [3.061173, -0.360909, 9.246559], [7.630879, 5.696999, 9.246632], [4.585891, 1.678414, 9.247618], [5.857166, 5.4352, 7.442105], [7.848369, 3.940053, 7.443953], [4.841479, -0.107647, 7.517016], [6.89011, -1.618148, 7.448236], [3.828797, 7.005919, 7.450085], [7.682103, 5.763616, 5.705113], [4.542174, 1.612119, 5.724839], [4.025188, 5.265936, 5.716955], [6.083639, 3.692612, 5.495411], [3.116776, -0.405039, 5.711085]]}, "relaxed_by_dft_angstrom": {"symbols": ["Cu", "Cu", "Cu", "Cu", "Cu", "Cu", "Cu", "Cu", "Cu", "Cu", "Cu", "Cu", "Cu", "Cu", "Cu", "Cu", "Cu", "Cu", "Cu", "Cu", "Cu", "Cu", "Cu", "Cu", "Cu", "Cu", "Cu", "Cu", "Cu", "Cu", "Cu", "Cu", "Cu", "Cu", "Cu", "Cu", "Cu", "Cu", "Cu", "Cu", "Cu", "Cu", "Cu", "Cu", "Cu", "Cu", "Cu", "Cu", "Cu", "Cu", "Cu", "Cu", "Cu", "Cu", "Cu", "V", "Cu", "Cu", "Cu", "Cu", "Cu", "Cu", "Cu", "Cu", "Cu", "Cu", "Cu", "Cu", "Cu", "Cu", "Cu", "Cu", "Cu", "Cu", "Cu", "Cu", "Cu", "Cu", "Cu", "Cu", "Cu", "Cu", "Cu", "Cu", "Cu", "Cu", "Cu", "Cu", "Cu", "Cu", "Cu", "Cu", "Cu", "Cu", "Cu", "Cu", "Cu", "Cu", "Cu", "Cu"], "cell": [[7.587539, -2.52918, 0.0], [2.52918, 7.587539, 0.0], [0.0, 0.0, 18.470154]], "positions": [[7.238438, 2.397587, 14.926857], [2.210914, 2.375805, 14.921271], [2.264052, 4.966887, 14.720968], [9.780733, 5.032064, 14.934719], [7.357493, -0.103719, 14.951023], [8.576722, 3.663304, 16.67687], [3.493432, 3.722015, 16.682653], [6.053403, 1.131958, 16.686349], [0.941063, 1.156306, 16.75089], [8.602946, 1.17334, 16.682525], [9.803451, 4.93941, 0.021725], [7.29182, -0.099734, 0.030046], [7.316974, 2.399679, 0.025826], [2.244162, 2.432496, 0.034927], [2.243396, 4.952381, 0.022422], [0.975218, 1.146648, 1.757258], [8.581704, 1.178394, 1.83938], [8.582699, 3.660618, 1.83313], [3.489548, 3.699479, 1.826721], [6.022998, 1.130561, 1.83502], [2.254272, 2.347685, 3.554537], [2.255731, 4.945666, 3.787774], [4.755223, 2.486888, 3.563311], [7.377315, -0.112502, 3.552621], [7.227662, 2.397775, 3.579994], [8.184733, 2.114668, 12.786479], [2.642867, 3.233494, 12.781683], [9.613068, 4.13783, 12.771722], [6.564941, 0.198982, 12.769543], [1.024517, 1.166465, 12.995501], [2.314819, 4.949048, 10.971994], [4.368047, 3.443527, 11.039599], [6.360697, 1.945297, 11.043519], [8.394395, 0.374286, 11.050509], [7.857922, 3.933827, 11.047151], [6.629223, 0.154255, 9.24779], [1.050695, 1.162104, 9.245431], [8.116098, 2.162106, 9.248148], [2.573082, 3.166831, 9.244279], [9.643268, 4.208576, 9.247764], [8.386546, 0.374303, 7.441512], [2.790277, 1.409576, 7.443075], [2.309296, 4.949508, 7.520885], [4.358944, 3.442508, 7.449151], [6.354158, 1.946441, 7.451975], [2.621675, 3.229105, 5.704152], [9.596732, 4.142219, 5.727264], [6.555087, 0.206035, 5.717545], [1.027719, 1.160525, 5.491118], [8.172347, 2.120985, 5.716383], [2.13389, -0.148614, 14.898353], [7.288837, 4.871225, 14.944166], [4.793616, -0.12024, 14.699419], [4.759553, 2.509005, 14.907577], [4.836321, 4.948815, 14.946742], [3.518151, 1.119236, 16.662915], [5.97936, -1.352955, 16.686436], [3.48226, 6.217537, 16.683996], [6.029451, 3.646034, 16.75349], [6.029402, 6.183081, 16.689358], [4.770638, 2.41065, 0.04282], [4.760228, 4.949563, 0.030147], [2.231493, -0.14334, 0.041949], [7.305825, 4.940417, 0.022309], [4.778912, -0.130249, 0.040221], [6.048453, 3.679015, 1.770158], [6.055814, 6.221574, 1.831715], [3.524298, 1.13001, 1.823047], [6.023761, -1.371637, 1.835333], [3.480272, 6.184401, 1.841572], [7.317613, 4.878106, 3.566738], [4.788821, -0.108424, 3.779646], [9.825305, 5.01245, 3.56847], [4.848514, 4.94834, 3.555236], [2.180579, -0.129127, 3.566492], [3.125522, -0.404057, 12.778952], [7.694088, 5.74884, 12.790053], [4.55315, 1.608108, 12.761146], [4.036614, 5.266984, 12.771377], [6.098805, 3.694401, 12.987192], [4.845298, -0.112717, 10.973426], [6.89298, -1.619998, 11.040985], [3.832418, 7.007127, 11.043989], [5.86563, 5.437293, 11.048076], [2.796699, 1.410116, 11.045387], [4.099904, 5.215318, 9.24724], [6.110029, 3.692099, 9.246762], [3.059126, -0.363072, 9.245479], [7.63192, 5.694258, 9.24457], [4.583658, 1.67941, 9.246078], [5.856559, 5.435339, 7.442897], [7.849774, 3.937128, 7.446136], [4.839895, -0.108301, 7.520218], [6.889898, -1.616341, 7.44904], [3.826146, 7.005477, 7.449928], [7.679611, 5.762299, 5.711187], [4.540827, 1.611715, 5.726388], [4.022194, 5.264028, 5.719779], [6.083752, 3.69235, 5.499319], [3.113484, -0.406614, 5.711047]]}}, {"cell": "Σ5(100) twist boundary with one V", "site": "in place of one Cu, 0.0 Å from site 4, 12 neighbours at 2.55–2.58 Å and the next at 3.49, +1.9 µB", "energy_from_the_grain_eV": -0.076, "dft_version": "0.2.0", "k_mesh": [4, 4, 2], "energy_eV": -659401.6841325313, "stress_GPa": [[1.4646, 0.0, -0.0], [0.0, 1.4646, -0.0], [-0.0, -0.0, -0.2727]], "total_site_moment_bohr_magnetons": 2.25, "start_made_by": "relaxation in the learned potential PET-OMat", "start_angstrom": {"symbols": ["Cu", "Cu", "Cu", "Cu", "Cu", "Cu", "Cu", "Cu", "Cu", "Cu", "Cu", "Cu", "Cu", "Cu", "Cu", "Cu", "Cu", "Cu", "Cu", "Cu", "Cu", "Cu", "Cu", "Cu", "Cu", "Cu", "Cu", "Cu", "Cu", "Cu", "Cu", "Cu", "Cu", "Cu", "Cu", "Cu", "Cu", "Cu", "Cu", "Cu", "Cu", "Cu", "Cu", "Cu", "Cu", "Cu", "Cu", "Cu", "Cu", "Cu", "Cu", "Cu", "Cu", "Cu", "Cu", "Cu", "Cu", "Cu", "Cu", "Cu", "Cu", "Cu", "Cu", "Cu", "Cu", "Cu", "Cu", "Cu", "Cu", "Cu", "Cu", "Cu", "Cu", "Cu", "Cu", "Cu", "Cu", "Cu", "Cu", "Cu", "Cu", "Cu", "Cu", "Cu", "Cu", "Cu", "Cu", "Cu", "Cu", "Cu", "Cu", "Cu", "V", "Cu", "Cu", "Cu", "Cu", "Cu", "Cu", "Cu"], "cell": [[7.587539, -2.52918, 0.0], [2.52918, 7.587539, 0.0], [0.0, 0.0, 18.470154]], "positions": [[7.259634, 2.410531, 14.951145], [2.28555, 2.343949, 14.951145], [2.276703, 4.948557, 14.727959], [9.855395, 5.023985, 14.951145], [7.407047, -0.095193, 14.948054], [8.619906, 3.66621, 16.679477], [3.521039, 3.701724, 16.679477], [6.051109, 1.135462, 16.679595], [1.012113, 1.154788, 16.751321], [8.617409, 1.175041, 16.679477], [9.851617, 4.93991, 0.010841], [7.326447, -0.097401, 0.009326], [7.343709, 2.406752, 0.010841], [2.289328, 2.428024, 0.010841], [2.276703, 4.948557, 0.008418], [1.012113, 1.154788, 1.73479], [8.621515, 1.175571, 1.811497], [8.620436, 3.662105, 1.811497], [3.520509, 3.70583, 1.811497], [6.056229, 1.132767, 1.811814], [2.29755, 2.353047, 3.548834], [2.276703, 4.948557, 3.77745], [4.806158, 2.500138, 3.527456], [7.415823, -0.110078, 3.527456], [7.268732, 2.39853, 3.548834], [8.146982, 2.106361, 12.803043], [2.589719, 3.231297, 12.803043], [9.551226, 4.136637, 12.803043], [6.522011, 0.198754, 12.793508], [1.012113, 1.154788, 13.022006], [2.276703, 4.948557, 10.995771], [4.324128, 3.440236, 11.074517], [6.321895, 1.946401, 11.067742], [8.35592, 0.371952, 11.074517], [7.816817, 3.927699, 11.074517], [6.600149, 0.154574, 9.268882], [1.012113, 1.154788, 9.260452], [8.079749, 2.174711, 9.261483], [2.521369, 3.164064, 9.261483], [9.619576, 4.20387, 9.261483], [8.32607, 0.394327, 7.45214], [2.729081, 1.4008, 7.442713], [2.276703, 4.948557, 7.529038], [4.301753, 3.410385, 7.45214], [6.316485, 1.967, 7.442713], [2.537394, 3.228115, 5.718438], [9.603551, 4.13982, 5.718438], [6.539505, 0.231884, 5.682957], [1.012113, 1.154788, 5.476178], [8.1438, 2.158686, 5.718438], [2.204718, -0.124412, 14.948054], [7.349672, 4.876572, 14.948054], [4.805882, -0.109802, 14.724445], [4.791273, 2.491362, 14.948054], [4.881311, 4.957404, 14.951145], [3.560618, 1.135424, 16.679595], [6.051147, -1.355029, 16.679595], [3.523536, 6.192893, 16.679477], [6.070472, 3.683967, 16.751321], [6.089836, 6.232473, 16.679595], [4.793481, 2.410762, 0.009326], [4.797236, 4.961183, 0.010841], [2.285318, -0.122203, 0.009326], [7.347464, 4.957172, 0.009326], [4.805882, -0.109802, 0.012248], [6.070472, 3.683967, 1.73479], [6.084716, 6.235168, 1.811814], [3.563313, 1.140545, 1.811814], [6.048452, -1.360149, 1.811814], [3.51943, 6.192363, 1.811497], [7.334787, 4.867796, 3.527456], [4.805882, -0.109802, 3.761849], [9.843395, 5.014887, 3.548834], [4.872213, 4.969404, 3.548834], [2.195942, -0.109527, 3.527456], [3.089754, -0.418358, 12.793508], [7.643618, 5.761608, 12.793508], [4.497327, 1.606326, 12.793508], [3.993963, 5.261574, 12.803043], [6.070472, 3.683967, 13.022006], [4.805882, -0.109802, 10.985892], [6.862086, -1.625815, 11.067742], [3.785025, 6.995982, 11.074517], [5.81905, 5.421534, 11.067742], [2.749679, 1.40621, 11.067742], [4.061196, 5.193223, 9.261483], [6.070472, 3.683967, 9.260452], [3.011616, -0.374179, 9.268882], [7.599439, 5.68347, 9.268882], [4.541506, 1.684464, 9.268882], [5.82446, 5.400935, 7.442713], [7.839192, 3.95755, 7.45214], [4.805882, -0.109802, 7.501509], [6.882684, -1.620405, 7.442713], [3.814875, 6.973607, 7.45214], [7.676749, 5.744114, 5.682957], [4.464196, 1.623821, 5.682957], [3.997145, 5.209248, 5.718438], [6.070472, 3.683967, 5.476178], [3.072259, -0.451489, 5.682957]]}, "relaxed_by_dft_angstrom": {"symbols": ["Cu", "Cu", "Cu", "Cu", "Cu", "Cu", "Cu", "Cu", "Cu", "Cu", "Cu", "Cu", "Cu", "Cu", "Cu", "Cu", "Cu", "Cu", "Cu", "Cu", "Cu", "Cu", "Cu", "Cu", "Cu", "Cu", "Cu", "Cu", "Cu", "Cu", "Cu", "Cu", "Cu", "Cu", "Cu", "Cu", "Cu", "Cu", "Cu", "Cu", "Cu", "Cu", "Cu", "Cu", "Cu", "Cu", "Cu", "Cu", "Cu", "Cu", "Cu", "Cu", "Cu", "Cu", "Cu", "Cu", "Cu", "Cu", "Cu", "Cu", "Cu", "Cu", "Cu", "Cu", "Cu", "Cu", "Cu", "Cu", "Cu", "Cu", "Cu", "Cu", "Cu", "Cu", "Cu", "Cu", "Cu", "Cu", "Cu", "Cu", "Cu", "Cu", "Cu", "Cu", "Cu", "Cu", "Cu", "Cu", "Cu", "Cu", "Cu", "Cu", "V", "Cu", "Cu", "Cu", "Cu", "Cu", "Cu", "Cu"], "cell": [[7.587539, -2.52918, 0.0], [2.52918, 7.587539, 0.0], [0.0, 0.0, 18.470154]], "positions": [[7.262196, 2.410949, 14.95257], [2.285131, 2.346511, 14.95257], [2.276703, 4.948557, 14.725316], [9.855814, 5.021424, 14.95257], [7.40606, -0.096363, 14.9507], [8.619335, 3.665133, 16.679584], [3.52161, 3.702801, 16.679584], [6.050527, 1.137375, 16.680442], [1.012113, 1.154788, 16.754292], [8.618486, 1.174471, 16.679584], [9.849694, 4.939083, 0.008283], [7.326716, -0.095374, 0.008359], [7.344536, 2.404829, 0.008283], [2.291251, 2.428852, 0.008283], [2.276703, 4.948557, 0.010091], [1.012113, 1.154788, 1.727553], [8.624004, 1.173173, 1.80846], [8.618038, 3.659615, 1.80846], [3.522907, 3.70832, 1.80846], [6.057137, 1.132683, 1.807892], [2.305418, 2.358727, 3.549001], [2.276703, 4.948557, 3.780047], [4.815696, 2.503565, 3.518712], [7.41925, -0.119616, 3.518712], [7.274412, 2.390663, 3.549001], [8.146291, 2.105415, 12.804425], [2.590665, 3.230606, 12.804425], [9.55028, 4.137328, 12.804425], [6.522405, 0.197472, 12.796631], [1.012113, 1.154788, 13.022326], [2.276703, 4.948557, 10.993914], [4.323465, 3.444614, 11.078465], [6.318832, 1.945023, 11.071412], [8.360299, 0.372615, 11.078465], [7.81748, 3.92332, 11.078465], [6.609116, 0.159304, 9.281661], [1.012113, 1.154788, 9.263933], [8.077601, 2.175485, 9.262495], [2.520595, 3.161916, 9.262495], [9.62035, 4.206018, 9.262495], [8.313239, 0.400801, 7.453711], [2.711931, 1.40421, 7.442117], [2.276703, 4.948557, 7.535289], [4.295279, 3.397554, 7.453711], [6.319894, 1.984149, 7.442117], [2.520163, 3.229559, 5.722681], [9.620782, 4.138376, 5.722681], [6.548654, 0.255862, 5.664454], [1.012113, 1.154788, 5.474662], [8.145243, 2.175917, 5.722681], [2.205705, -0.123242, 14.9507], [7.348502, 4.877559, 14.9507], [4.805882, -0.109802, 14.730241], [4.792443, 2.490375, 14.9507], [4.878749, 4.956986, 14.95257], [3.558705, 1.134842, 16.680442], [6.05306, -1.354447, 16.680442], [3.522459, 6.193464, 16.679584], [6.070472, 3.683967, 16.754292], [6.090418, 6.230559, 16.680442], [4.791454, 2.411032, 0.008359], [4.796409, 4.963105, 0.008283], [2.285049, -0.12423, 0.008359], [7.349491, 4.956903, 0.008359], [4.805882, -0.109802, 0.009699], [6.070472, 3.683967, 1.727553], [6.083808, 6.235251, 1.807892], [3.563397, 1.141452, 1.807892], [6.048368, -1.361057, 1.807892], [3.51694, 6.194761, 1.80846], [7.325249, 4.864369, 3.518712], [4.805882, -0.109802, 3.768219], [9.835527, 5.009207, 3.549001], [4.866533, 4.977272, 3.549001], [2.192515, -0.099988, 3.518712], [3.089359, -0.417076, 12.796631], [7.642336, 5.761214, 12.796631], [4.498608, 1.606721, 12.796631], [3.994654, 5.26252, 12.804425], [6.070472, 3.683967, 13.022326], [4.805882, -0.109802, 10.98343], [6.860708, -1.622752, 11.071412], [3.780646, 6.995319, 11.078465], [5.822113, 5.422911, 11.071412], [2.751057, 1.403147, 11.071412], [4.063344, 5.192449, 9.262495], [6.070472, 3.683967, 9.263933], [3.002649, -0.378909, 9.281661], [7.604169, 5.674503, 9.281661], [4.536776, 1.693431, 9.281661], [5.821051, 5.383785, 7.442117], [7.845666, 3.97038, 7.453711], [4.805882, -0.109802, 7.497917], [6.899834, -1.623814, 7.442117], [3.827706, 6.967133, 7.453711], [7.700727, 5.734965, 5.664454], [4.440218, 1.63297, 5.664454], [3.995702, 5.192017, 5.722681], [6.070472, 3.683967, 5.474662], [3.06311, -0.475466, 5.664454]]}}], "run_times": ["r²SCAN equation of state in the DFT code (1 atoms): 16 s on 16 vCPUs (Intel Xeon).", "vibrations with the learned potential PET-OMat (108 atoms): 66 s on 16 vCPUs (Intel Xeon).", "search for sites, and vibrations, with the learned potential PET-OMat, 4 runs (88 to 108 atoms): 95 to 204 s each on 16 vCPUs (AMD EPYC).", "r²SCAN relaxation, 7 runs (88 to 108 atoms): 35 to 1,195 s each on 16 vCPUs (AMD EPYC, Intel Xeon).", "search for the boundary's structure with the learned potential PET-OMat, 3 runs (88 to 100 atoms): 44 to 54 s each on 16 vCPUs (Intel Xeon).", "r²SCAN relaxation, 7 runs (88 to 100 atoms): 342 to 1,365 s each on 60 vCPUs (AMD EPYC, Intel Xeon)."]}